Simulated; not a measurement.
{"material": "Cd in Cu at 700 K", "family": "solutes at the grain boundaries of a chip's metals", "design": {"metal": "Cu", "solute": "Cd", "kelvin": 700}, "subject": "A solute's segregation to high-angle grain boundaries of a metal", "method": "The DFT code: r²SCAN with PAW at 420 eV and Gaussian smearing of 0.2 eV, extrapolated to none, with spin where the host is Ni, and a starting spin on solutes that may keep one. One solute lies in a cube of 108 atoms, or at one of three high-angle boundaries in a periodic bicrystal of 88 to 100. The learned potential PET-OMat (or PET-MAD, for O and F in Ni) picks up to four sites at each, and DFT relaxes them. The boundaries' widths, the harmonic vibrations and the thermal expansion come from such a potential. White and Coghlan's isotherm combines the sites. Each energy is corrected, from DFT's stress, for the strain that the cell would release if the grain could swell or the boundary widen. The boundary's stiffness is the potential's.", "check_against_measurements": {"summary": "Fourteen pairs, eleven in Cu or Ni and one each in Al, Pt and Nb, were compared with tracer diffusion, Auger spectra, microanalysis and boundary energies (among them Divinski and co-workers' on Ag, Bi, Ge and Ni in Cu), whose methods can differ by 0.3 eV, and by 0.9 for Fe in Cu. The change between two solutes, which was tested only in Cu and Ni, was 0.28 eV off, against 0.46 for predicting no change (in Cu alone, 0.27 against 0.34), with 17 of 18 large changes in the right direction, and our values were on average 0.2 eV too strong, and up to 0.5, or 0.7 for Co in Nb, a metal that isn't offered because one of our boundaries in it is unsound. The measured values were about 0.6 of ours, so the error grows with the strength, and none stronger than −1.1 eV was checked outside Fe. In Fe, which isn't offered, ten pairs did worse than predicting no change (0.55 against 0.35). Six more pairs, whose measurements are probably only bounds, came out 0.2 to 0.7 eV stronger than those, and nothing checks a solute in Ag, the deepest site or the added volume. The clean boundaries' energies, which the reports print, failed a check against hot metals (0.92 J/m² in Cu, against 0.63).", "properties": {"free energy of segregation to the boundaries": {"bar": "missed, with an error in a change of 0.28 eV on the fourteen pairs that we picked after seeing the measurements and before calculating, which is just at the bar and beats the 0.46 of predicting no change, and of 0.47 eV, with 12 of 18 large changes in the right direction, under the rules as first written, where predicting no change gives 0.39", "least_change_taken_as_resolved": "0.55 eV"}}, "failed": {"a clean boundary's energy": "an error in a change of 0.60 in the logarithm, against a bar of 0.30 and 0.50 for predicting no change"}}, "limits": "Three ordered boundaries stand for a polycrystal's. The sites fill independently, so solutes neither attract nor repel one another, beyond their own images 7 to 10 Å away. Whether the solute would dissolve or precipitate isn't tested. A site is set aside if the boundary rebuilds around it and stays so without the solute. In the small cell one grain can slide about 1 Å towards a solute. Such sites are kept, and their number is rough. A solute with no preference comes out near −0.05 eV, since the sites that are counted can make several monolayers. A solute with spin starts from one state in each cell, and no lower one is sought. In test cells of non-magnetic metals, of which only Cu's had a grain boundary, other starts lowered none by more than 0.13 eV, except Co in Au (0.7 eV).", "values": [{"property": "volume that one dissolved atom adds", "value": 8.484, "unit": "Å³"}, {"property": "free energy of segregation to the boundaries", "value": -0.491, "unit": "eV"}, {"property": "segregation energy at the deepest site that was calculated", "value": -0.812, "unit": "eV"}], "free_energy_of_segregation_eV_by_kelvin": {"400": -0.536, "500": -0.521, "600": -0.506, "700": -0.491, "800": -0.477, "900": -0.464}, "report": "Cu is fcc here, with a = 3.577 Å and a bulk modulus of 163 GPa.\nIn the grain, Cd (in place of one Cu, 12 neighbours at 2.61 Å and the next at 3.58) changes the volume by +8.48 Å³, or +74% of one Cu atom's. The learned potential PET-OMat relaxed that cell, and r²SCAN's forces on it were too small to ask for a further step.\nThe energy to move one Cd from the grain to each site, without vibrations, so that a negative one attracts it. The learned potential PET-OMat picked and first relaxed these sites, and r²SCAN in the DFT code relaxed them further wherever its forces asked for that. A site's number names a place in that clean boundary, and is the same for every solute in this metal. Its count can take in other sites that are nearly alike.\n  Σ5(210) tilt, clean 1.04 J/m² at 0 K:\n    -0.81 eV, counted as 7.0 sites/nm² (in place of one Cu, 0.0 Å from site 3, 12 neighbours at 2.69–2.76 Å and the next at 3.52)\n    -0.56 eV, counted as 14.0 sites/nm² (in place of one Cu, 0.4 Å from site 2, 15 neighbours at 2.55–3.18 Å and the next at 3.60)\n    -0.22 eV, counted as 14.0 sites/nm² (in place of one Cu, 0.3 Å from site 1, with like sites only 2.27 Å apart, 10 neighbours at 2.39–2.80 Å and the next at 3.35)\n  Σ9(221) tilt, clean 0.86 J/m² at 0 K:\n    -0.36 eV, counted as 10.4 sites/nm² (in place of one Cu, 0.3 Å from site 3, with like sites only 2.53 Å apart, 11 neighbours at 2.45–2.80 Å and the next at 3.27)\n    -0.33 eV, counted as 10.4 sites/nm² (in place of one Cu, 0.2 Å from site 6, with like sites only 2.53 Å apart, 13 neighbours at 2.57–3.19 Å and the next at 3.70)\n    -0.13 eV, counted as 10.4 sites/nm² (in place of one Cu, 0.2 Å from site 8, with like sites only 2.53 Å apart, 11 neighbours at 2.54–2.74 Å and the next at 3.40)\n    Sites set aside, since the metal stayed rebuilt in the potential once the solute was gone: 1.\n  Σ5(100) twist, clean 0.87 J/m² at 0 K:\n    -0.64 eV, counted as 6.3 sites/nm² (in place of one Cu, 0.0 Å from site 2, 12 neighbours at 2.67–2.71 Å and the next at 3.49)\n    -0.62 eV, counted as 6.3 sites/nm² (in place of one Cu, 0.2 Å from site 4, 12 neighbours at 2.68–2.70 Å and the next at 3.48)\n    -0.09 eV, counted as 25.0 sites/nm² (in place of one Cu, 0.1 Å from site 3, with like sites only 2.49 Å apart, 12 neighbours at 2.56–2.69 Å and the next at 3.46)\n    Sites set aside, since the metal stayed rebuilt in the potential once the solute was gone: 1.\nTo the three boundaries together, at 700 K and a quarter of a monolayer, the free energy of segregation is -0.49 eV. It would be -0.59 without the vibrations and thermal expansion, which are the learned potential's, on the structures that it relaxed.", "cells": [{"cell": "clean grain", "dft_version": "0.2.0", "k_mesh": [6, 6, 6], "energy_eV": -716173.368090774, "stress_GPa": [[-0.0239, 0.0, -0.0], [0.0, -0.0239, -0.0], [-0.0, -0.0, -0.0239]], "total_site_moment_bohr_magnetons": 0.0, "start_made_by": "the ideal lattice", "start_angstrom": {"symbols": ["Cu", "Cu", "Cu", "Cu", "Cu", "Cu", "Cu", "Cu", "Cu", "Cu", "Cu", "Cu", "Cu", "Cu", "Cu", "Cu", "Cu", "Cu", "Cu", "Cu", "Cu", "Cu", "Cu", "Cu", "Cu", "Cu", "Cu", "Cu", "Cu", "Cu", "Cu", "Cu", "Cu", "Cu", "Cu", "Cu", "Cu", "Cu", "Cu", "Cu", "Cu", "Cu", "Cu", "Cu", "Cu", "Cu", "Cu", "Cu", "Cu", "Cu", "Cu", "Cu", "Cu", "Cu", "Cu", "Cu", "Cu", "Cu", "Cu", "Cu", "Cu", "Cu", "Cu", "Cu", "Cu", "Cu", "Cu", "Cu", "Cu", "Cu", "Cu", "Cu", "Cu", "Cu", "Cu", "Cu", "Cu", "Cu", "Cu", "Cu", "Cu", "Cu", "Cu", "Cu", "Cu", "Cu", "Cu", "Cu", "Cu", "Cu", "Cu", "Cu", "Cu", "Cu", "Cu", "Cu", "Cu", "Cu", "Cu", "Cu", "Cu", "Cu", "Cu", "Cu", "Cu", "Cu", "Cu", "Cu"], "cell": [[10.7304, 0.0, 0.0], [0.0, 10.7304, 0.0], [0.0, 0.0, 10.7304]], "positions": [[0.0, 0.0, 0.0], [0.0, 1.7884, 1.7884], [1.7884, 0.0, 1.7884], [1.7884, 1.7884, 0.0], [0.0, 0.0, 3.5768], [0.0, 1.7884, 5.3652], [1.7884, 0.0, 5.3652], [1.7884, 1.7884, 3.5768], [0.0, 0.0, 7.1536], [0.0, 1.7884, 8.942], [1.7884, 0.0, 8.942], [1.7884, 1.7884, 7.1536], [0.0, 3.5768, 0.0], [0.0, 5.3652, 1.7884], [1.7884, 3.5768, 1.7884], [1.7884, 5.3652, 0.0], [0.0, 3.5768, 3.5768], [0.0, 5.3652, 5.3652], [1.7884, 3.5768, 5.3652], [1.7884, 5.3652, 3.5768], [0.0, 3.5768, 7.1536], [0.0, 5.3652, 8.942], [1.7884, 3.5768, 8.942], [1.7884, 5.3652, 7.1536], [0.0, 7.1536, 0.0], [0.0, 8.942, 1.7884], [1.7884, 7.1536, 1.7884], [1.7884, 8.942, 0.0], [0.0, 7.1536, 3.5768], [0.0, 8.942, 5.3652], [1.7884, 7.1536, 5.3652], [1.7884, 8.942, 3.5768], [0.0, 7.1536, 7.1536], [0.0, 8.942, 8.942], [1.7884, 7.1536, 8.942], [1.7884, 8.942, 7.1536], [3.5768, 0.0, 0.0], [3.5768, 1.7884, 1.7884], [5.3652, 0.0, 1.7884], [5.3652, 1.7884, 0.0], [3.5768, 0.0, 3.5768], [3.5768, 1.7884, 5.3652], [5.3652, 0.0, 5.3652], [5.3652, 1.7884, 3.5768], [3.5768, 0.0, 7.1536], [3.5768, 1.7884, 8.942], [5.3652, 0.0, 8.942], [5.3652, 1.7884, 7.1536], [3.5768, 3.5768, 0.0], [3.5768, 5.3652, 1.7884], [5.3652, 3.5768, 1.7884], [5.3652, 5.3652, 0.0], [3.5768, 3.5768, 3.5768], [3.5768, 5.3652, 5.3652], [5.3652, 3.5768, 5.3652], [5.3652, 5.3652, 3.5768], [3.5768, 3.5768, 7.1536], [3.5768, 5.3652, 8.942], [5.3652, 3.5768, 8.942], [5.3652, 5.3652, 7.1536], [3.5768, 7.1536, 0.0], [3.5768, 8.942, 1.7884], [5.3652, 7.1536, 1.7884], [5.3652, 8.942, 0.0], [3.5768, 7.1536, 3.5768], [3.5768, 8.942, 5.3652], [5.3652, 7.1536, 5.3652], [5.3652, 8.942, 3.5768], [3.5768, 7.1536, 7.1536], [3.5768, 8.942, 8.942], [5.3652, 7.1536, 8.942], [5.3652, 8.942, 7.1536], [7.1536, 0.0, 0.0], [7.1536, 1.7884, 1.7884], [8.942, 0.0, 1.7884], [8.942, 1.7884, 0.0], [7.1536, 0.0, 3.5768], [7.1536, 1.7884, 5.3652], [8.942, 0.0, 5.3652], [8.942, 1.7884, 3.5768], [7.1536, 0.0, 7.1536], [7.1536, 1.7884, 8.942], [8.942, 0.0, 8.942], [8.942, 1.7884, 7.1536], [7.1536, 3.5768, 0.0], [7.1536, 5.3652, 1.7884], [8.942, 3.5768, 1.7884], [8.942, 5.3652, 0.0], [7.1536, 3.5768, 3.5768], [7.1536, 5.3652, 5.3652], [8.942, 3.5768, 5.3652], [8.942, 5.3652, 3.5768], [7.1536, 3.5768, 7.1536], [7.1536, 5.3652, 8.942], [8.942, 3.5768, 8.942], [8.942, 5.3652, 7.1536], [7.1536, 7.1536, 0.0], [7.1536, 8.942, 1.7884], [8.942, 7.1536, 1.7884], [8.942, 8.942, 0.0], [7.1536, 7.1536, 3.5768], [7.1536, 8.942, 5.3652], [8.942, 7.1536, 5.3652], [8.942, 8.942, 3.5768], [7.1536, 7.1536, 7.1536], [7.1536, 8.942, 8.942], [8.942, 7.1536, 8.942], [8.942, 8.942, 7.1536]]}, "relaxed_by_dft_angstrom": {"symbols": ["Cu", "Cu", "Cu", "Cu", "Cu", "Cu", "Cu", "Cu", "Cu", "Cu", "Cu", "Cu", "Cu", "Cu", "Cu", "Cu", "Cu", "Cu", "Cu", "Cu", "Cu", "Cu", "Cu", "Cu", "Cu", "Cu", "Cu", "Cu", "Cu", "Cu", "Cu", "Cu", "Cu", "Cu", "Cu", "Cu", "Cu", "Cu", "Cu", "Cu", "Cu", "Cu", "Cu", "Cu", "Cu", "Cu", "Cu", "Cu", "Cu", "Cu", "Cu", "Cu", "Cu", "Cu", "Cu", "Cu", "Cu", "Cu", "Cu", "Cu", "Cu", "Cu", "Cu", "Cu", "Cu", "Cu", "Cu", "Cu", "Cu", "Cu", "Cu", "Cu", "Cu", "Cu", "Cu", "Cu", "Cu", "Cu", "Cu", "Cu", "Cu", "Cu", "Cu", "Cu", "Cu", "Cu", "Cu", "Cu", "Cu", "Cu", "Cu", "Cu", "Cu", "Cu", "Cu", "Cu", "Cu", "Cu", "Cu", "Cu", "Cu", "Cu", "Cu", "Cu", "Cu", "Cu", "Cu", "Cu"], "cell": [[10.7304, 0.0, 0.0], [0.0, 10.7304, 0.0], [0.0, 0.0, 10.7304]], "positions": [[-0.0, -0.0, -0.0], [-0.0, 1.7884, 1.7884], [1.7884, -0.0, 1.7884], [1.7884, 1.7884, -0.0], [-0.0, -0.0, 3.5768], [-0.0, 1.7884, 5.3652], [1.7884, -0.0, 5.3652], [1.7884, 1.7884, 3.5768], [-0.0, -0.0, 7.1536], [-0.0, 1.7884, 8.942], [1.7884, -0.0, 8.942], [1.7884, 1.7884, 7.1536], [-0.0, 3.5768, -0.0], [-0.0, 5.3652, 1.7884], [1.7884, 3.5768, 1.7884], [1.7884, 5.3652, -0.0], [-0.0, 3.5768, 3.5768], [-0.0, 5.3652, 5.3652], [1.7884, 3.5768, 5.3652], [1.7884, 5.3652, 3.5768], [-0.0, 3.5768, 7.1536], [-0.0, 5.3652, 8.942], [1.7884, 3.5768, 8.942], [1.7884, 5.3652, 7.1536], [-0.0, 7.1536, -0.0], [-0.0, 8.942, 1.7884], [1.7884, 7.1536, 1.7884], [1.7884, 8.942, -0.0], [-0.0, 7.1536, 3.5768], [-0.0, 8.942, 5.3652], [1.7884, 7.1536, 5.3652], [1.7884, 8.942, 3.5768], [-0.0, 7.1536, 7.1536], [-0.0, 8.942, 8.942], [1.7884, 7.1536, 8.942], [1.7884, 8.942, 7.1536], [3.5768, -0.0, -0.0], [3.5768, 1.7884, 1.7884], [5.3652, -0.0, 1.7884], [5.3652, 1.7884, -0.0], [3.5768, -0.0, 3.5768], [3.5768, 1.7884, 5.3652], [5.3652, -0.0, 5.3652], [5.3652, 1.7884, 3.5768], [3.5768, -0.0, 7.1536], [3.5768, 1.7884, 8.942], [5.3652, -0.0, 8.942], [5.3652, 1.7884, 7.1536], [3.5768, 3.5768, -0.0], [3.5768, 5.3652, 1.7884], [5.3652, 3.5768, 1.7884], [5.3652, 5.3652, -0.0], [3.5768, 3.5768, 3.5768], [3.5768, 5.3652, 5.3652], [5.3652, 3.5768, 5.3652], [5.3652, 5.3652, 3.5768], [3.5768, 3.5768, 7.1536], [3.5768, 5.3652, 8.942], [5.3652, 3.5768, 8.942], [5.3652, 5.3652, 7.1536], [3.5768, 7.1536, -0.0], [3.5768, 8.942, 1.7884], [5.3652, 7.1536, 1.7884], [5.3652, 8.942, -0.0], [3.5768, 7.1536, 3.5768], [3.5768, 8.942, 5.3652], [5.3652, 7.1536, 5.3652], [5.3652, 8.942, 3.5768], [3.5768, 7.1536, 7.1536], [3.5768, 8.942, 8.942], [5.3652, 7.1536, 8.942], [5.3652, 8.942, 7.1536], [7.1536, -0.0, -0.0], [7.1536, 1.7884, 1.7884], [8.942, -0.0, 1.7884], [8.942, 1.7884, -0.0], [7.1536, -0.0, 3.5768], [7.1536, 1.7884, 5.3652], [8.942, -0.0, 5.3652], [8.942, 1.7884, 3.5768], [7.1536, -0.0, 7.1536], [7.1536, 1.7884, 8.942], [8.942, -0.0, 8.942], [8.942, 1.7884, 7.1536], [7.1536, 3.5768, -0.0], [7.1536, 5.3652, 1.7884], [8.942, 3.5768, 1.7884], [8.942, 5.3652, -0.0], [7.1536, 3.5768, 3.5768], [7.1536, 5.3652, 5.3652], [8.942, 3.5768, 5.3652], [8.942, 5.3652, 3.5768], [7.1536, 3.5768, 7.1536], [7.1536, 5.3652, 8.942], [8.942, 3.5768, 8.942], [8.942, 5.3652, 7.1536], [7.1536, 7.1536, -0.0], [7.1536, 8.942, 1.7884], [8.942, 7.1536, 1.7884], [8.942, 8.942, -0.0], [7.1536, 7.1536, 3.5768], [7.1536, 8.942, 5.3652], [8.942, 7.1536, 5.3652], [8.942, 8.942, 3.5768], [7.1536, 7.1536, 7.1536], [7.1536, 8.942, 8.942], [8.942, 7.1536, 8.942], [8.942, 8.942, 7.1536]]}}, {"cell": "grain with one Cd", "site": "in place of one Cu, 12 neighbours at 2.61 Å and the next at 3.58", "energy_from_the_grain_eV": 0.0, "k_mesh": [6, 6, 6], "energy_eV": -717809.7605286239, "stress_GPa": [[-1.1445, 0.0, -0.0], [0.0, -1.1445, -0.0], [-0.0, -0.0, -1.1445]], "total_site_moment_bohr_magnetons": 0.0, "start_made_by": "relaxation in the learned potential PET-OMat", "start_angstrom": {"symbols": ["Cd", "Cu", "Cu", "Cu", "Cu", "Cu", "Cu", "Cu", "Cu", "Cu", "Cu", "Cu", "Cu", "Cu", "Cu", "Cu", "Cu", "Cu", "Cu", "Cu", "Cu", "Cu", "Cu", "Cu", "Cu", "Cu", "Cu", "Cu", "Cu", "Cu", "Cu", "Cu", "Cu", "Cu", "Cu", "Cu", "Cu", "Cu", "Cu", "Cu", "Cu", "Cu", "Cu", "Cu", "Cu", "Cu", "Cu", "Cu", "Cu", "Cu", "Cu", "Cu", "Cu", "Cu", "Cu", "Cu", "Cu", "Cu", "Cu", "Cu", "Cu", "Cu", "Cu", "Cu", "Cu", "Cu", "Cu", "Cu", "Cu", "Cu", "Cu", "Cu", "Cu", "Cu", "Cu", "Cu", "Cu", "Cu", "Cu", "Cu", "Cu", "Cu", "Cu", "Cu", "Cu", "Cu", "Cu", "Cu", "Cu", "Cu", "Cu", "Cu", "Cu", "Cu", "Cu", "Cu", "Cu", "Cu", "Cu", "Cu", "Cu", "Cu", "Cu", "Cu", "Cu", "Cu", "Cu", "Cu"], "cell": [[10.7304, 0.0, 0.0], [0.0, 10.7304, 0.0], [0.0, 0.0, 10.7304]], "positions": [[0.001142, 0.002503, 0.005775], [0.001142, 1.84815, 1.851422], [1.846788, 0.002503, 1.851422], [1.846788, 1.84815, 0.005775], [0.001142, 0.002503, 3.583504], [0.001142, 1.792919, 5.370975], [1.791557, 0.002503, 5.370975], [1.799076, 1.800437, 3.597041], [0.001142, 0.002503, 7.158446], [0.001142, 1.84815, 8.890528], [1.846788, 0.002503, 8.890528], [1.799076, 1.800437, 7.144909], [0.001142, 3.580232, 0.005775], [0.001142, 5.367703, 1.796191], [1.799076, 3.593769, 1.803709], [1.791557, 5.367703, 0.005775], [0.001142, 3.597178, 3.600449], [0.001142, 5.367703, 5.370975], [1.795131, 3.584862, 5.370975], [1.795131, 5.367703, 3.588134], [0.001142, 3.597178, 7.141501], [0.001142, 5.367703, 8.945759], [1.799076, 3.593769, 8.938241], [1.795131, 5.367703, 7.153817], [0.001142, 7.155174, 0.005775], [0.001142, 8.887256, 1.851422], [1.799076, 7.141637, 1.803709], [1.846788, 8.887256, 0.005775], [0.001142, 7.138229, 3.600449], [0.001142, 8.942487, 5.370975], [1.795131, 7.150545, 5.370975], [1.799076, 8.934969, 3.597041], [0.001142, 7.138229, 7.141501], [0.001142, 8.887256, 8.890528], [1.799076, 7.141637, 8.938241], [1.799076, 8.934969, 7.144909], [3.57887, 0.002503, 0.005775], [3.592407, 1.800437, 1.803709], [5.366342, 0.002503, 1.796191], [5.366342, 1.792919, 0.005775], [3.595816, 0.002503, 3.600449], [3.5835, 1.796492, 5.370975], [5.366342, 0.002503, 5.370975], [5.366342, 1.796492, 3.588134], [3.595816, 0.002503, 7.141501], [3.592407, 1.800437, 8.938241], [5.366342, 0.002503, 8.945759], [5.366342, 1.796492, 7.153817], [3.595816, 3.597178, 0.005775], [3.5835, 5.367703, 1.799764], [5.366342, 3.584862, 1.799764], [5.366342, 5.367703, 0.005775], [3.582967, 3.584329, 3.587601], [3.581894, 5.367703, 5.370975], [5.366342, 3.583255, 5.370975], [5.366342, 5.367703, 3.586527], [3.582967, 3.584329, 7.154349], [3.5835, 5.367703, 8.942186], [5.366342, 3.584862, 8.942186], [5.366342, 5.367703, 7.155423], [3.595816, 7.138229, 0.005775], [3.592407, 8.934969, 1.803709], [5.366342, 7.150545, 1.799764], [5.366342, 8.942487, 0.005775], [3.582967, 7.151077, 3.587601], [3.5835, 8.938914, 5.370975], [5.366342, 7.152151, 5.370975], [5.366342, 8.938914, 3.588134], [3.582967, 7.151077, 7.154349], [3.592407, 8.934969, 8.938241], [5.366342, 7.150545, 8.942186], [5.366342, 8.938914, 7.153817], [7.153813, 0.002503, 0.005775], [7.140276, 1.800437, 1.803709], [8.885895, 0.002503, 1.851422], [8.885895, 1.84815, 0.005775], [7.136867, 0.002503, 3.600449], [7.149183, 1.796492, 5.370975], [8.941126, 0.002503, 5.370975], [8.933607, 1.800437, 3.597041], [7.136867, 0.002503, 7.141501], [7.140276, 1.800437, 8.938241], [8.885895, 0.002503, 8.890528], [8.933607, 1.800437, 7.144909], [7.136867, 3.597178, 0.005775], [7.149183, 5.367703, 1.799764], [8.933607, 3.593769, 1.803709], [8.941126, 5.367703, 0.005775], [7.149716, 3.584329, 3.587601], [7.150789, 5.367703, 5.370975], [8.937552, 3.584862, 5.370975], [8.937552, 5.367703, 3.588134], [7.149716, 3.584329, 7.154349], [7.149183, 5.367703, 8.942186], [8.933607, 3.593769, 8.938241], [8.937552, 5.367703, 7.153817], [7.136867, 7.138229, 0.005775], [7.140276, 8.934969, 1.803709], [8.933607, 7.141637, 1.803709], [8.885895, 8.887256, 0.005775], [7.149716, 7.151077, 3.587601], [7.149183, 8.938914, 5.370975], [8.937552, 7.150545, 5.370975], [8.933607, 8.934969, 3.597041], [7.149716, 7.151077, 7.154349], [7.140276, 8.934969, 8.938241], [8.933607, 7.141637, 8.938241], [8.933607, 8.934969, 7.144909]]}, "relaxed_by_dft_angstrom": {"symbols": ["Cd", "Cu", "Cu", "Cu", "Cu", "Cu", "Cu", "Cu", "Cu", "Cu", "Cu", "Cu", "Cu", "Cu", "Cu", "Cu", "Cu", "Cu", "Cu", "Cu", "Cu", "Cu", "Cu", "Cu", "Cu", "Cu", "Cu", "Cu", "Cu", "Cu", "Cu", "Cu", "Cu", "Cu", "Cu", "Cu", "Cu", "Cu", "Cu", "Cu", "Cu", "Cu", "Cu", "Cu", "Cu", "Cu", "Cu", "Cu", "Cu", "Cu", "Cu", "Cu", "Cu", "Cu", "Cu", "Cu", "Cu", "Cu", "Cu", "Cu", "Cu", "Cu", "Cu", "Cu", "Cu", "Cu", "Cu", "Cu", "Cu", "Cu", "Cu", "Cu", "Cu", "Cu", "Cu", "Cu", "Cu", "Cu", "Cu", "Cu", "Cu", "Cu", "Cu", "Cu", "Cu", "Cu", "Cu", "Cu", "Cu", "Cu", "Cu", "Cu", "Cu", "Cu", "Cu", "Cu", "Cu", "Cu", "Cu", "Cu", "Cu", "Cu", "Cu", "Cu", "Cu", "Cu", "Cu", "Cu"], "cell": [[10.7304, 0.0, 0.0], [0.0, 10.7304, 0.0], [0.0, 0.0, 10.7304]], "positions": [[0.001142, 0.002503, 0.005775], [0.001142, 1.84815, 1.851422], [1.846788, 0.002503, 1.851422], [1.846788, 1.84815, 0.005775], [0.001142, 0.002503, 3.583504], [0.001142, 1.792919, 5.370975], [1.791558, 0.002503, 5.370975], [1.799076, 1.800437, 3.597041], [0.001142, 0.002503, 7.158446], [0.001142, 1.84815, 8.890528], [1.846788, 0.002503, 8.890528], [1.799076, 1.800437, 7.144909], [0.001142, 3.580232, 0.005775], [0.001142, 5.367703, 1.796191], [1.799076, 3.593769, 1.803709], [1.791558, 5.367703, 0.005775], [0.001142, 3.597177, 3.600449], [0.001142, 5.367703, 5.370975], [1.795131, 3.584862, 5.370975], [1.795131, 5.367703, 3.588134], [0.001142, 3.597177, 7.141501], [0.001142, 5.367703, 8.945759], [1.799076, 3.593769, 8.938241], [1.795131, 5.367703, 7.153817], [0.001142, 7.155174, 0.005775], [0.001142, 8.887256, 1.851422], [1.799076, 7.141637, 1.803709], [1.846788, 8.887256, 0.005775], [0.001142, 7.138229, 3.600449], [0.001142, 8.942487, 5.370975], [1.795131, 7.150545, 5.370975], [1.799076, 8.934969, 3.597041], [0.001142, 7.138229, 7.141501], [0.001142, 8.887256, 8.890528], [1.799076, 7.141637, 8.938241], [1.799076, 8.934969, 7.144909], [3.57887, 0.002503, 0.005775], [3.592408, 1.800437, 1.803709], [5.366342, 0.002503, 1.796191], [5.366342, 1.792919, 0.005775], [3.595816, 0.002503, 3.600449], [3.5835, 1.796492, 5.370975], [5.366342, 0.002503, 5.370975], [5.366342, 1.796492, 3.588134], [3.595816, 0.002503, 7.141501], [3.592408, 1.800437, 8.938241], [5.366342, 0.002503, 8.945759], [5.366342, 1.796492, 7.153817], [3.595816, 3.597177, 0.005775], [3.5835, 5.367703, 1.799764], [5.366342, 3.584862, 1.799764], [5.366342, 5.367703, 0.005775], [3.582968, 3.584329, 3.587601], [3.581894, 5.367703, 5.370975], [5.366342, 3.583255, 5.370975], [5.366342, 5.367703, 3.586527], [3.582968, 3.584329, 7.154349], [3.5835, 5.367703, 8.942186], [5.366342, 3.584862, 8.942186], [5.366342, 5.367703, 7.155423], [3.595816, 7.138229, 0.005775], [3.592408, 8.934969, 1.803709], [5.366342, 7.150545, 1.799764], [5.366342, 8.942487, 0.005775], [3.582968, 7.151077, 3.587601], [3.5835, 8.938914, 5.370975], [5.366342, 7.152151, 5.370975], [5.366342, 8.938914, 3.588134], [3.582968, 7.151077, 7.154349], [3.592408, 8.934969, 8.938241], [5.366342, 7.150545, 8.942186], [5.366342, 8.938914, 7.153817], [7.153813, 0.002503, 0.005775], [7.140276, 1.800437, 1.803709], [8.885895, 0.002503, 1.851422], [8.885895, 1.84815, 0.005775], [7.136867, 0.002503, 3.600449], [7.149183, 1.796492, 5.370975], [8.941126, 0.002503, 5.370975], [8.933608, 1.800437, 3.597041], [7.136867, 0.002503, 7.141501], [7.140276, 1.800437, 8.938241], [8.885895, 0.002503, 8.890528], [8.933608, 1.800437, 7.144909], [7.136867, 3.597177, 0.005775], [7.149183, 5.367703, 1.799764], [8.933608, 3.593769, 1.803709], [8.941126, 5.367703, 0.005775], [7.149716, 3.584329, 3.587601], [7.15079, 5.367703, 5.370975], [8.937552, 3.584862, 5.370975], [8.937552, 5.367703, 3.588134], [7.149716, 3.584329, 7.154349], [7.149183, 5.367703, 8.942186], [8.933608, 3.593769, 8.938241], [8.937552, 5.367703, 7.153817], [7.136867, 7.138229, 0.005775], [7.140276, 8.934969, 1.803709], [8.933608, 7.141637, 1.803709], [8.885895, 8.887256, 0.005775], [7.149716, 7.151077, 3.587601], [7.149183, 8.938914, 5.370975], [8.937552, 7.150545, 5.370975], [8.933608, 8.934969, 3.597041], [7.149716, 7.151077, 7.154349], [7.140276, 8.934969, 8.938241], [8.933608, 7.141637, 8.938241], [8.933608, 8.934969, 7.144909]]}}, {"cell": "clean Σ5(210) tilt boundary", "dft_version": "0.2.0", "k_mesh": [5, 4, 2], "energy_eV": -583541.2245810655, "stress_GPa": [[1.6863, 0.0022, -0.0422], [0.0022, 2.2322, -0.0148], [-0.0422, -0.0148, 0.4077]], "total_site_moment_bohr_magnetons": 0.0, "start_made_by": "relaxation in the learned potential PET-OMat", "start_angstrom": {"symbols": ["Cu", "Cu", "Cu", "Cu", "Cu", "Cu", "Cu", "Cu", "Cu", "Cu", "Cu", "Cu", "Cu", "Cu", "Cu", "Cu", "Cu", "Cu", "Cu", "Cu", "Cu", "Cu", "Cu", "Cu", "Cu", "Cu", "Cu", "Cu", "Cu", "Cu", "Cu", "Cu", "Cu", "Cu", "Cu", "Cu", "Cu", "Cu", "Cu", "Cu", "Cu", "Cu", "Cu", "Cu", "Cu", "Cu", "Cu", "Cu", "Cu", "Cu", "Cu", "Cu", "Cu", "Cu", "Cu", "Cu", "Cu", "Cu", "Cu", "Cu", "Cu", "Cu", "Cu", "Cu", "Cu", "Cu", "Cu", "Cu", "Cu", "Cu", "Cu", "Cu", "Cu", "Cu", "Cu", "Cu", "Cu", "Cu", "Cu", "Cu", "Cu", "Cu", "Cu", "Cu", "Cu", "Cu", "Cu", "Cu"], "cell": [[7.1536, 0.0, 0.0], [0.0, 7.997968, -0.0], [1.758593, 0.866447, 18.300013]], "positions": [[3.562939, 0.94351, 14.136372], [5.345896, 2.512504, 15.267033], [3.558247, 4.099285, 15.811182], [3.557075, 1.659672, 16.693875], [5.344671, 3.305756, 17.542357], [7.162472, 0.019972, 0.011272], [1.796867, 1.599619, 0.7802], [3.584463, 3.245703, 1.628682], [3.583291, 0.806091, 2.511375], [1.795642, 2.392871, 3.055524], [1.790199, 7.960849, 4.186185], [5.35631, 2.478692, 12.999108], [3.5673, 4.066663, 12.468196], [3.568505, 1.630725, 11.571535], [5.35801, 3.269943, 10.727348], [1.781552, 0.850951, 9.980081], [3.570769, 2.452688, 9.161279], [5.359986, 4.054424, 8.342476], [1.783528, 1.635432, 7.595209], [3.573033, 3.27465, 6.751022], [3.574239, 0.838712, 5.854361], [1.785228, 2.426683, 5.32345], [5.351339, 4.942494, 14.136372], [7.134296, 6.511488, 15.267033], [5.346647, 8.098268, 15.811182], [5.345475, 5.658656, 16.693875], [7.133071, 7.30474, 17.542357], [1.797272, 4.018956, 0.011272], [3.585267, 5.598603, 0.7802], [5.372863, 7.244687, 1.628682], [5.371691, 4.805074, 2.511375], [3.584042, 6.391855, 3.055524], [3.578599, 3.961865, 4.186185], [7.14471, 6.477676, 12.999108], [5.3557, 8.065647, 12.468196], [5.356905, 5.629709, 11.571535], [7.14641, 7.268927, 10.727348], [3.569952, 4.849935, 9.980081], [5.359169, 6.451671, 9.161279], [7.148386, 8.053408, 8.342476], [3.571928, 5.634416, 7.595209], [5.361433, 7.273634, 6.751022], [5.362639, 4.837696, 5.854361], [3.573628, 6.425667, 5.32345], [7.139739, 0.94351, 14.136372], [1.769096, 2.512504, 15.267033], [7.135047, 4.099285, 15.811182], [7.133875, 1.659672, 16.693875], [1.767871, 3.305756, 17.542357], [3.585672, 0.019972, 0.011272], [5.373667, 1.599619, 0.7802], [7.161263, 3.245703, 1.628682], [7.160091, 0.806091, 2.511375], [5.372442, 2.392871, 3.055524], [5.366999, 7.960849, 4.186185], [1.77951, 2.478692, 12.999108], [7.1441, 4.066663, 12.468196], [7.145305, 1.630725, 11.571535], [1.78121, 3.269943, 10.727348], [5.358352, 0.850951, 9.980081], [7.147569, 2.452688, 9.161279], [1.783186, 4.054424, 8.342476], [5.360328, 1.635432, 7.595209], [7.149833, 3.27465, 6.751022], [7.151039, 0.838712, 5.854361], [5.362028, 2.426683, 5.32345], [1.774539, 4.942494, 14.136372], [3.557496, 6.511488, 15.267033], [1.769847, 8.098268, 15.811182], [1.768675, 5.658656, 16.693875], [3.556271, 7.30474, 17.542357], [5.374072, 4.018956, 0.011272], [7.162067, 5.598603, 0.7802], [1.796063, 7.244687, 1.628682], [1.794891, 4.805074, 2.511375], [7.160842, 6.391855, 3.055524], [7.155399, 3.961865, 4.186185], [3.56791, 6.477676, 12.999108], [1.7789, 8.065647, 12.468196], [1.780105, 5.629709, 11.571535], [3.56961, 7.268927, 10.727348], [7.146752, 4.849935, 9.980081], [1.782369, 6.451671, 9.161279], [3.571586, 8.053408, 8.342476], [7.148728, 5.634416, 7.595209], [1.784633, 7.273634, 6.751022], [1.785839, 4.837696, 5.854361], [7.150428, 6.425667, 5.32345]]}, "relaxed_by_dft_angstrom": {"symbols": ["Cu", "Cu", "Cu", "Cu", "Cu", "Cu", "Cu", "Cu", "Cu", "Cu", "Cu", "Cu", "Cu", "Cu", "Cu", "Cu", "Cu", "Cu", "Cu", "Cu", "Cu", "Cu", "Cu", "Cu", "Cu", "Cu", "Cu", "Cu", "Cu", "Cu", "Cu", "Cu", "Cu", "Cu", "Cu", "Cu", "Cu", "Cu", "Cu", "Cu", "Cu", "Cu", "Cu", "Cu", "Cu", "Cu", "Cu", "Cu", "Cu", "Cu", "Cu", "Cu", "Cu", "Cu", "Cu", "Cu", "Cu", "Cu", "Cu", "Cu", "Cu", "Cu", "Cu", "Cu", "Cu", "Cu", "Cu", "Cu", "Cu", "Cu", "Cu", "Cu", "Cu", "Cu", "Cu", "Cu", "Cu", "Cu", "Cu", "Cu", "Cu", "Cu", "Cu", "Cu", "Cu", "Cu", "Cu", "Cu"], "cell": [[7.1536, 0.0, 0.0], [0.0, 7.997968, 0.0], [1.758593, 0.866447, 18.300013]], "positions": [[3.562939, 0.94351, 14.136372], [5.345896, 2.512504, 15.267033], [3.558247, 4.099284, 15.811182], [3.557075, 1.659672, 16.693875], [5.344671, 3.305756, 17.542357], [7.162473, 0.019972, 0.011272], [1.796867, 1.599619, 0.7802], [3.584463, 3.245703, 1.628682], [3.583291, 0.806091, 2.511375], [1.795642, 2.392871, 3.055524], [1.790199, 7.960849, 4.186185], [5.35631, 2.478692, 12.999108], [3.5673, 4.066663, 12.468196], [3.568505, 1.630725, 11.571535], [5.35801, 3.269943, 10.727348], [1.781552, 0.850951, 9.980081], [3.570769, 2.452687, 9.161279], [5.359986, 4.054424, 8.342476], [1.783528, 1.635432, 7.595209], [3.573033, 3.27465, 6.751022], [3.574239, 0.838712, 5.854361], [1.785228, 2.426683, 5.32345], [5.351339, 4.942494, 14.136372], [7.134296, 6.511488, 15.267033], [5.346647, 8.098268, 15.811182], [5.345475, 5.658656, 16.693875], [7.133071, 7.30474, 17.542357], [1.797273, 4.018956, 0.011272], [3.585267, 5.598603, 0.7802], [5.372863, 7.244687, 1.628682], [5.371691, 4.805075, 2.511375], [3.584042, 6.391855, 3.055524], [3.578599, 3.961865, 4.186185], [7.14471, 6.477676, 12.999108], [5.3557, 8.065647, 12.468196], [5.356905, 5.629709, 11.571535], [7.14641, 7.268927, 10.727348], [3.569952, 4.849935, 9.980081], [5.359169, 6.451672, 9.161279], [7.148386, 8.053408, 8.342476], [3.571928, 5.634416, 7.595209], [5.361433, 7.273634, 6.751022], [5.362639, 4.837696, 5.854361], [3.573628, 6.425667, 5.32345], [7.139739, 0.94351, 14.136372], [1.769096, 2.512504, 15.267033], [7.135047, 4.099284, 15.811182], [7.133875, 1.659672, 16.693875], [1.767871, 3.305756, 17.542357], [3.585673, 0.019972, 0.011272], [5.373667, 1.599619, 0.7802], [7.161263, 3.245703, 1.628682], [7.160091, 0.806091, 2.511375], [5.372442, 2.392871, 3.055524], [5.366999, 7.960849, 4.186185], [1.77951, 2.478692, 12.999108], [7.1441, 4.066663, 12.468196], [7.145305, 1.630725, 11.571535], [1.78121, 3.269943, 10.727348], [5.358352, 0.850951, 9.980081], [7.147569, 2.452687, 9.161279], [1.783186, 4.054424, 8.342476], [5.360328, 1.635432, 7.595209], [7.149833, 3.27465, 6.751022], [7.151039, 0.838712, 5.854361], [5.362028, 2.426683, 5.32345], [1.774539, 4.942494, 14.136372], [3.557496, 6.511488, 15.267033], [1.769847, 8.098268, 15.811182], [1.768675, 5.658656, 16.693875], [3.556271, 7.30474, 17.542357], [5.374073, 4.018956, 0.011272], [7.162067, 5.598603, 0.7802], [1.796063, 7.244687, 1.628682], [1.794891, 4.805075, 2.511375], [7.160842, 6.391855, 3.055524], [7.155399, 3.961865, 4.186185], [3.56791, 6.477676, 12.999108], [1.7789, 8.065647, 12.468196], [1.780105, 5.629709, 11.571535], [3.56961, 7.268927, 10.727348], [7.146752, 4.849935, 9.980081], [1.782369, 6.451672, 9.161279], [3.571586, 8.053408, 8.342476], [7.148728, 5.634416, 7.595209], [1.784633, 7.273634, 6.751022], [1.785839, 4.837696, 5.854361], [7.150428, 6.425667, 5.32345]]}}, {"cell": "Σ5(210) tilt boundary with one Cd", "site": "in place of one Cu, 0.0 Å from site 3, 12 neighbours at 2.69–2.76 Å and the next at 3.52", "energy_from_the_grain_eV": -0.812, "k_mesh": [5, 4, 2], "energy_eV": -585178.4265281148, "stress_GPa": [[0.7362, 0.005, -0.0606], [0.005, 1.2119, 0.0168], [-0.0606, 0.0168, -0.9311]], "total_site_moment_bohr_magnetons": 0.0, "start_made_by": "relaxation in the learned potential PET-OMat", "start_angstrom": {"symbols": ["Cu", "Cu", "Cu", "Cu", "Cu", "Cu", "Cu", "Cu", "Cu", "Cu", "Cu", "Cu", "Cu", "Cu", "Cu", "Cu", "Cu", "Cu", "Cu", "Cu", "Cu", "Cu", "Cu", "Cu", "Cu", "Cu", "Cu", "Cu", "Cu", "Cu", "Cu", "Cu", "Cu", "Cu", "Cu", "Cu", "Cu", "Cu", "Cu", "Cu", "Cu", "Cu", "Cu", "Cu", "Cu", "Cu", "Cu", "Cu", "Cu", "Cu", "Cu", "Cu", "Cu", "Cu", "Cu", "Cu", "Cu", "Cu", "Cu", "Cu", "Cu", "Cu", "Cu", "Cu", "Cu", "Cu", "Cu", "Cu", "Cu", "Cu", "Cu", "Cu", "Cu", "Cu", "Cu", "Cu", "Cd", "Cu", "Cu", "Cu", "Cu", "Cu", "Cu", "Cu", "Cu", "Cu", "Cu", "Cu"], "cell": [[7.1536, 0.0, 0.0], [0.0, 7.997968, 0.0], [1.758593, 0.866447, 18.300013]], "positions": [[3.563314, 0.939082, 14.140632], [5.346429, 2.501549, 15.263997], [3.558916, 4.092689, 15.782369], [3.554159, 1.658729, 16.682065], [5.344703, 3.306779, 17.515282], [7.162322, 0.030783, 0.006738], [1.798062, 1.607276, 0.758901], [3.583951, 3.251599, 1.570309], [3.582166, 0.781458, 2.464497], [1.868237, 2.382362, 3.04294], [1.804999, 7.978019, 4.190883], [5.355595, 2.471738, 13.00787], [3.567144, 4.060285, 12.488728], [3.568667, 1.621481, 11.59329], [5.35824, 3.267721, 10.755499], [1.780119, 0.848538, 10.009557], [3.570823, 2.448941, 9.203652], [5.361688, 4.055155, 8.395676], [1.784754, 1.637778, 7.631634], [3.573256, 3.273111, 6.82224], [3.57462, 0.80569, 5.913062], [1.859609, 2.405204, 5.350181], [5.351716, 4.944091, 14.13461], [7.135641, 6.511051, 15.264137], [5.346329, 8.092641, 15.803638], [5.345553, 5.659215, 16.673333], [7.140238, 7.311965, 17.531116], [1.795841, 4.021198, -0.03633], [3.58478, 5.62146, 0.744848], [5.373, 7.263499, 1.611142], [5.33641, 4.825319, 2.402233], [3.58366, 6.397894, 3.053008], [3.579003, 4.010179, 4.191172], [7.143979, 6.472812, 13.003102], [5.355199, 8.058043, 12.488081], [5.357684, 5.626533, 11.584958], [7.146401, 7.268727, 10.742023], [3.570058, 4.851073, 10.010419], [5.364063, 6.456302, 9.183405], [7.148595, 8.060332, 8.360467], [3.572269, 5.654068, 7.637807], [5.3631, 7.285603, 6.776756], [5.326676, 4.851713, 5.970926], [3.573468, 6.424318, 5.331794], [7.140235, 0.938844, 14.141171], [1.768988, 2.504281, 15.260936], [7.134776, 4.093168, 15.782382], [7.136712, 1.658299, 16.681998], [1.767668, 3.304193, 17.514833], [3.585542, 0.028623, -0.015778], [5.372002, 1.607193, 0.758879], [7.161205, 3.224313, 1.573249], [7.159988, 0.849057, 2.517224], [5.2979, 2.380798, 3.042441], [5.352195, 7.97749, 4.190995], [1.780091, 2.47094, 13.005774], [7.144319, 4.060096, 12.489545], [7.145001, 1.622255, 11.59521], [1.780575, 3.267938, 10.754474], [5.359935, 0.848456, 10.009347], [7.147338, 2.446595, 9.203444], [1.781493, 4.055609, 8.395448], [5.359323, 1.637506, 7.631147], [7.14972, 3.246377, 6.818513], [7.151081, 0.872213, 5.861965], [5.288982, 2.406247, 5.349789], [1.774769, 4.94389, 14.133676], [3.555982, 6.510358, 15.264417], [1.770074, 8.094797, 15.805141], [1.7684, 5.657063, 16.675772], [3.548916, 7.312224, 17.530958], [5.375303, 4.021028, -0.036013], [7.161836, 5.604052, 0.766479], [1.794877, 7.263012, 1.611028], [1.829521, 4.825243, 2.403337], [7.160037, 6.455194, 3.039244], [7.155108, 3.972942, 4.19164], [3.568267, 6.471291, 13.00353], [1.779251, 8.057336, 12.488361], [1.779288, 5.626429, 11.585423], [3.569554, 7.266468, 10.74371], [7.146701, 4.850206, 10.007987], [1.77762, 6.456245, 9.183387], [3.571701, 8.059808, 8.378077], [7.148617, 5.637754, 7.617769], [1.78315, 7.286165, 6.776538], [1.821788, 4.851328, 5.971898], [7.150944, 6.476348, 5.343727]]}, "relaxed_by_dft_angstrom": {"symbols": ["Cu", "Cu", "Cu", "Cu", "Cu", "Cu", "Cu", "Cu", "Cu", "Cu", "Cu", "Cu", "Cu", "Cu", "Cu", "Cu", "Cu", "Cu", "Cu", "Cu", "Cu", "Cu", "Cu", "Cu", "Cu", "Cu", "Cu", "Cu", "Cu", "Cu", "Cu", "Cu", "Cu", "Cu", "Cu", "Cu", "Cu", "Cu", "Cu", "Cu", "Cu", "Cu", "Cu", "Cu", "Cu", "Cu", "Cu", "Cu", "Cu", "Cu", "Cu", "Cu", "Cu", "Cu", "Cu", "Cu", "Cu", "Cu", "Cu", "Cu", "Cu", "Cu", "Cu", "Cu", "Cu", "Cu", "Cu", "Cu", "Cu", "Cu", "Cu", "Cu", "Cu", "Cu", "Cu", "Cu", "Cd", "Cu", "Cu", "Cu", "Cu", "Cu", "Cu", "Cu", "Cu", "Cu", "Cu", "Cu"], "cell": [[7.1536, 0.0, 0.0], [0.0, 7.997968, 0.0], [1.758593, 0.866447, 18.300013]], "positions": [[3.563314, 0.939082, 14.140632], [5.346429, 2.501549, 15.263997], [3.558916, 4.092689, 15.782369], [3.554159, 1.658729, 16.682065], [5.344703, 3.306779, 17.515282], [7.162322, 0.030783, 0.006738], [1.798062, 1.607276, 0.758901], [3.583951, 3.251599, 1.570309], [3.582166, 0.781458, 2.464497], [1.868237, 2.382362, 3.04294], [1.804999, 7.978019, 4.190883], [5.355595, 2.471738, 13.00787], [3.567144, 4.060285, 12.488728], [3.568667, 1.621481, 11.59329], [5.35824, 3.267721, 10.755499], [1.780119, 0.848538, 10.009557], [3.570823, 2.448941, 9.203652], [5.361688, 4.055155, 8.395676], [1.784754, 1.637778, 7.631634], [3.573256, 3.273111, 6.82224], [3.57462, 0.80569, 5.913062], [1.859609, 2.405204, 5.350181], [5.351716, 4.944091, 14.13461], [7.135641, 6.511051, 15.264137], [5.346329, 8.092641, 15.803638], [5.345553, 5.659215, 16.673333], [7.140238, 7.311965, 17.531116], [1.795841, 4.021198, -0.03633], [3.58478, 5.62146, 0.744848], [5.373, 7.263499, 1.611142], [5.33641, 4.825319, 2.402233], [3.58366, 6.397894, 3.053008], [3.579003, 4.010179, 4.191172], [7.143979, 6.472812, 13.003102], [5.355199, 8.058043, 12.488081], [5.357684, 5.626533, 11.584958], [7.146401, 7.268727, 10.742023], [3.570058, 4.851073, 10.010419], [5.364063, 6.456302, 9.183405], [7.148595, 8.060332, 8.360467], [3.572269, 5.654068, 7.637807], [5.3631, 7.285603, 6.776756], [5.326676, 4.851713, 5.970926], [3.573468, 6.424318, 5.331794], [7.140235, 0.938844, 14.141171], [1.768988, 2.504281, 15.260936], [7.134776, 4.093168, 15.782382], [7.136712, 1.658299, 16.681998], [1.767668, 3.304193, 17.514833], [3.585542, 0.028623, -0.015778], [5.372002, 1.607193, 0.758879], [7.161205, 3.224313, 1.573249], [7.159988, 0.849057, 2.517224], [5.2979, 2.380798, 3.042441], [5.352195, 7.97749, 4.190995], [1.780091, 2.47094, 13.005774], [7.144319, 4.060096, 12.489545], [7.145001, 1.622255, 11.59521], [1.780575, 3.267938, 10.754474], [5.359935, 0.848456, 10.009347], [7.147338, 2.446595, 9.203444], [1.781493, 4.055609, 8.395448], [5.359323, 1.637506, 7.631147], [7.14972, 3.246377, 6.818513], [7.151081, 0.872213, 5.861965], [5.288982, 2.406247, 5.349789], [1.774769, 4.94389, 14.133676], [3.555982, 6.510358, 15.264417], [1.770074, 8.094797, 15.805141], [1.7684, 5.657063, 16.675772], [3.548916, 7.312224, 17.530958], [5.375303, 4.021028, -0.036013], [7.161836, 5.604052, 0.766479], [1.794877, 7.263012, 1.611028], [1.829521, 4.825243, 2.403337], [7.160037, 6.455194, 3.039244], [7.155108, 3.972942, 4.19164], [3.568267, 6.471291, 13.00353], [1.779251, 8.057336, 12.488361], [1.779288, 5.626429, 11.585423], [3.569554, 7.266468, 10.74371], [7.146701, 4.850206, 10.007987], [1.77762, 6.456245, 9.183387], [3.571701, 8.059808, 8.378077], [7.148617, 5.637754, 7.617769], [1.78315, 7.286165, 6.776538], [1.821788, 4.851328, 5.971898], [7.150944, 6.476348, 5.343727]]}}, {"cell": "Σ5(210) tilt boundary with one Cd", "site": "in place of one Cu, 0.4 Å from site 2, 15 neighbours at 2.55–3.18 Å and the next at 3.60", "energy_from_the_grain_eV": -0.556, "k_mesh": [5, 4, 2], "energy_eV": -585178.1946543307, "stress_GPa": [[0.6081, 0.0039, -0.063], [0.0039, 0.7839, -0.3723], [-0.063, -0.3723, -0.2501]], "total_site_moment_bohr_magnetons": 0.0, "start_made_by": "relaxation in the learned potential PET-OMat", "start_angstrom": {"symbols": ["Cu", "Cu", "Cu", "Cu", "Cu", "Cu", "Cu", "Cu", "Cu", "Cu", "Cu", "Cu", "Cu", "Cu", "Cu", "Cu", "Cu", "Cu", "Cu", "Cu", "Cu", "Cu", "Cu", "Cu", "Cu", "Cu", "Cu", "Cu", "Cu", "Cu", "Cu", "Cu", "Cu", "Cu", "Cu", "Cu", "Cu", "Cu", "Cu", "Cu", "Cu", "Cu", "Cu", "Cu", "Cu", "Cu", "Cu", "Cu", "Cu", "Cu", "Cu", "Cu", "Cu", "Cu", "Cu", "Cu", "Cu", "Cu", "Cu", "Cu", "Cu", "Cu", "Cu", "Cu", "Cu", "Cu", "Cu", "Cu", "Cu", "Cu", "Cu", "Cu", "Cu", "Cu", "Cu", "Cu", "Cu", "Cu", "Cu", "Cu", "Cu", "Cu", "Cu", "Cu", "Cu", "Cu", "Cd", "Cu"], "cell": [[7.1536, 0.0, 0.0], [0.0, 7.997968, 0.0], [1.758593, 0.866447, 18.300013]], "positions": [[3.564386, 0.939269, 14.140633], [5.346139, 2.407878, 15.272408], [3.558797, 3.996006, 15.788162], [3.557063, 1.54806, 16.692399], [5.343489, 3.190766, 17.530643], [7.162855, -0.10103, 0.010143], [1.79606, 1.471444, 0.769194], [3.58183, 3.10905, 1.59177], [3.567702, 0.672719, 2.488346], [1.794983, 2.262718, 3.047543], [1.790101, 7.930688, 4.216757], [5.356369, 2.564466, 13.012747], [3.565765, 4.150636, 12.4665], [3.569827, 1.722719, 11.59142], [5.357955, 3.371057, 10.740703], [1.781555, 0.958094, 10.018025], [3.567571, 2.572686, 9.187158], [5.359995, 4.177979, 8.352224], [1.783461, 1.764186, 7.63487], [3.57289, 3.375857, 6.762907], [3.588044, 0.973601, 5.926236], [1.785595, 2.426927, 5.319916], [5.351211, 4.938788, 14.145168], [7.134124, 6.412399, 15.294056], [5.34654, 7.99542, 15.798545], [5.344494, 5.554928, 16.70602], [7.132867, 7.197119, 17.564907], [1.796773, 3.90308, -0.002512], [3.580449, 5.487315, 0.800355], [5.372503, 7.123002, 1.663917], [5.371117, 4.687929, 2.441945], [3.577289, 6.241887, 3.117263], [3.673857, 3.781699, 4.081958], [7.144524, 6.556056, 13.031752], [5.355278, 8.146978, 12.476292], [5.357185, 5.715768, 11.600566], [7.151344, 7.362945, 10.765014], [3.567507, 4.957225, 9.992466], [5.35893, 6.554716, 9.219357], [7.167323, 8.171794, 8.39878], [3.581555, 5.753614, 7.604837], [5.362065, 7.42826, 6.8973], [5.362329, 4.90215, 5.827329], [3.741411, 6.667511, 5.361713], [7.138416, 0.940343, 14.140478], [1.770323, 2.407554, 15.272808], [7.135346, 3.995508, 15.786167], [7.134173, 1.546394, 16.690468], [1.768504, 3.190996, 17.530786], [3.584774, -0.100842, 0.010738], [5.3733, 1.467782, 0.7637], [7.16252, 3.10884, 1.592279], [7.173771, 0.673207, 2.489109], [5.370601, 2.261252, 3.027504], [5.367292, 8.045853, 4.157932], [1.779365, 2.562835, 13.013935], [7.14545, 4.150768, 12.466898], [7.143895, 1.722992, 11.590988], [1.780945, 3.372405, 10.745846], [5.358434, 0.953754, 10.007959], [7.150803, 2.572851, 9.186806], [1.78383, 4.177887, 8.350426], [5.360714, 1.773265, 7.645326], [7.150661, 3.37669, 6.762597], [7.137194, 0.972508, 5.925672], [5.36332, 2.479584, 5.330478], [1.774415, 4.93982, 14.145332], [3.558388, 6.411628, 15.290563], [1.770181, 7.994644, 15.796583], [1.769568, 5.555251, 16.705754], [3.555895, 7.197308, 17.558247], [5.373858, 3.901002, -0.010804], [7.165694, 5.487202, 0.800802], [1.794974, 7.112101, 1.654638], [1.794418, 4.662344, 2.487585], [7.166013, 6.241601, 3.118188], [7.060859, 3.779965, 4.082596], [3.567538, 6.555466, 13.029496], [1.778602, 8.147436, 12.482893], [1.779496, 5.720937, 11.594503], [3.564037, 7.363207, 10.764416], [7.149208, 4.956859, 9.9924], [1.782351, 6.556679, 9.180088], [3.552954, 8.171678, 8.398269], [7.139199, 5.753535, 7.605588], [1.784845, 7.410813, 6.768681], [1.787863, 5.030424, 5.456936], [6.985103, 6.66501, 5.362348]]}, "relaxed_by_dft_angstrom": {"symbols": ["Cu", "Cu", "Cu", "Cu", "Cu", "Cu", "Cu", "Cu", "Cu", "Cu", "Cu", "Cu", "Cu", "Cu", "Cu", "Cu", "Cu", "Cu", "Cu", "Cu", "Cu", "Cu", "Cu", "Cu", "Cu", "Cu", "Cu", "Cu", "Cu", "Cu", "Cu", "Cu", "Cu", "Cu", "Cu", "Cu", "Cu", "Cu", "Cu", "Cu", "Cu", "Cu", "Cu", "Cu", "Cu", "Cu", "Cu", "Cu", "Cu", "Cu", "Cu", "Cu", "Cu", "Cu", "Cu", "Cu", "Cu", "Cu", "Cu", "Cu", "Cu", "Cu", "Cu", "Cu", "Cu", "Cu", "Cu", "Cu", "Cu", "Cu", "Cu", "Cu", "Cu", "Cu", "Cu", "Cu", "Cu", "Cu", "Cu", "Cu", "Cu", "Cu", "Cu", "Cu", "Cu", "Cu", "Cd", "Cu"], "cell": [[7.1536, 0.0, 0.0], [0.0, 7.997968, 0.0], [1.758593, 0.866447, 18.300013]], "positions": [[3.564386, 0.939269, 14.140633], [5.346139, 2.407878, 15.272408], [3.558797, 3.996006, 15.788162], [3.557063, 1.54806, 16.692399], [5.343489, 3.190766, 17.530643], [7.162855, -0.10103, 0.010143], [1.79606, 1.471444, 0.769194], [3.58183, 3.10905, 1.59177], [3.567702, 0.672719, 2.488346], [1.794983, 2.262718, 3.047543], [1.790101, 7.930688, 4.216757], [5.356369, 2.564466, 13.012747], [3.565765, 4.150636, 12.4665], [3.569827, 1.722719, 11.59142], [5.357955, 3.371057, 10.740703], [1.781555, 0.958094, 10.018025], [3.567571, 2.572686, 9.187158], [5.359995, 4.177979, 8.352224], [1.783461, 1.764186, 7.63487], [3.57289, 3.375857, 6.762907], [3.588044, 0.973601, 5.926236], [1.785595, 2.426927, 5.319916], [5.351211, 4.938788, 14.145168], [7.134124, 6.412399, 15.294056], [5.34654, 7.99542, 15.798545], [5.344494, 5.554928, 16.70602], [7.132867, 7.197119, 17.564907], [1.796773, 3.90308, -0.002512], [3.580449, 5.487315, 0.800355], [5.372503, 7.123002, 1.663917], [5.371117, 4.687929, 2.441945], [3.577289, 6.241887, 3.117263], [3.673857, 3.781699, 4.081958], [7.144524, 6.556056, 13.031752], [5.355278, 8.146978, 12.476292], [5.357185, 5.715768, 11.600566], [7.151344, 7.362945, 10.765014], [3.567507, 4.957225, 9.992466], [5.35893, 6.554716, 9.219357], [7.167323, 8.171794, 8.39878], [3.581555, 5.753614, 7.604837], [5.362065, 7.42826, 6.8973], [5.362329, 4.90215, 5.827329], [3.741411, 6.667511, 5.361713], [7.138416, 0.940343, 14.140478], [1.770323, 2.407554, 15.272808], [7.135346, 3.995508, 15.786167], [7.134173, 1.546394, 16.690468], [1.768504, 3.190996, 17.530786], [3.584774, -0.100842, 0.010738], [5.3733, 1.467782, 0.7637], [7.16252, 3.10884, 1.592279], [7.173771, 0.673207, 2.489109], [5.370601, 2.261252, 3.027504], [5.367292, 8.045853, 4.157932], [1.779365, 2.562835, 13.013935], [7.14545, 4.150768, 12.466898], [7.143895, 1.722992, 11.590988], [1.780945, 3.372405, 10.745846], [5.358434, 0.953754, 10.007959], [7.150803, 2.572851, 9.186806], [1.78383, 4.177887, 8.350426], [5.360714, 1.773265, 7.645326], [7.150661, 3.37669, 6.762597], [7.137194, 0.972508, 5.925672], [5.36332, 2.479584, 5.330478], [1.774415, 4.93982, 14.145332], [3.558388, 6.411628, 15.290563], [1.770181, 7.994644, 15.796583], [1.769568, 5.555251, 16.705754], [3.555895, 7.197308, 17.558247], [5.373858, 3.901002, -0.010804], [7.165694, 5.487202, 0.800802], [1.794974, 7.112101, 1.654638], [1.794418, 4.662344, 2.487585], [7.166013, 6.241601, 3.118188], [7.060859, 3.779965, 4.082596], [3.567538, 6.555466, 13.029496], [1.778602, 8.147436, 12.482893], [1.779496, 5.720937, 11.594503], [3.564037, 7.363207, 10.764416], [7.149208, 4.956859, 9.9924], [1.782351, 6.556679, 9.180088], [3.552954, 8.171678, 8.398269], [7.139199, 5.753535, 7.605588], [1.784845, 7.410813, 6.768681], [1.787863, 5.030424, 5.456936], [6.985103, 6.66501, 5.362348]]}}, {"cell": "Σ5(210) tilt boundary with one Cd", "site": "in place of one Cu, 0.3 Å from site 1, with like sites only 2.27 Å apart, 10 neighbours at 2.39–2.80 Å and the next at 3.35", "energy_from_the_grain_eV": -0.215, "k_mesh": [5, 4, 2], "energy_eV": -585177.8339357576, "stress_GPa": [[0.5629, -0.0003, -0.0535], [-0.0003, 0.7655, -0.2564], [-0.0535, -0.2564, -0.8431]], "total_site_moment_bohr_magnetons": 0.0, "start_made_by": "relaxation in the learned potential PET-OMat", "start_angstrom": {"symbols": ["Cu", "Cu", "Cu", "Cu", "Cu", "Cu", "Cu", "Cu", "Cu", "Cu", "Cu", "Cu", "Cu", "Cu", "Cu", "Cu", "Cu", "Cu", "Cu", "Cu", "Cu", "Cu", "Cu", "Cd", "Cu", "Cu", "Cu", "Cu", "Cu", "Cu", "Cu", "Cu", "Cu", "Cu", "Cu", "Cu", "Cu", "Cu", "Cu", "Cu", "Cu", "Cu", "Cu", "Cu", "Cu", "Cu", "Cu", "Cu", "Cu", "Cu", "Cu", "Cu", "Cu", "Cu", "Cu", "Cu", "Cu", "Cu", "Cu", "Cu", "Cu", "Cu", "Cu", "Cu", "Cu", "Cu", "Cu", "Cu", "Cu", "Cu", "Cu", "Cu", "Cu", "Cu", "Cu", "Cu", "Cu", "Cu", "Cu", "Cu", "Cu", "Cu", "Cu", "Cu", "Cu", "Cu", "Cu", "Cu"], "cell": [[7.1536, 0.0, 0.0], [0.0, 7.997968, 0.0], [1.758593, 0.866447, 18.300013]], "positions": [[3.564299, 0.92152, 14.136442], [5.30413, 2.6309, 15.266527], [3.558733, 4.216538, 15.872869], [3.556659, 1.818443, 16.773396], [5.35563, 3.40357, 17.568308], [7.162462, 0.12673, 0.073751], [1.79578, 1.70074, 0.826463], [3.588578, 3.338243, 1.653534], [3.580645, 0.900935, 2.570639], [1.794835, 2.492948, 3.075114], [1.792321, 7.970872, 4.20673], [5.294034, 2.383617, 12.988122], [3.566841, 3.984653, 12.409699], [3.568302, 1.494813, 11.557959], [5.353764, 3.164388, 10.712322], [1.782624, 0.760948, 9.973453], [3.570663, 2.359804, 9.15367], [5.368816, 3.974791, 8.337419], [1.784057, 1.56606, 7.594102], [3.573505, 3.210646, 6.756293], [3.57432, 0.783853, 5.866275], [1.788535, 2.372398, 5.331573], [5.2888, 4.886305, 14.082214], [7.132009, 6.72098, 15.103004], [5.255741, 8.272651, 15.925623], [5.326185, 5.75001, 16.738514], [7.133217, 7.418218, 17.596913], [1.796562, 4.108579, 0.061457], [3.585721, 5.69043, 0.808668], [5.373768, 7.342942, 1.668145], [5.371589, 4.895739, 2.553561], [3.582544, 6.480996, 3.065231], [3.580537, 3.975524, 4.205132], [7.14529, 6.215262, 12.768177], [5.416951, 7.957799, 12.509534], [5.297592, 5.52486, 11.501618], [7.146784, 7.203575, 10.654276], [3.570111, 4.747624, 9.920941], [5.356477, 6.373064, 9.130418], [7.148462, 7.986156, 8.311621], [3.572066, 5.563617, 7.576345], [5.359787, 7.213639, 6.741408], [5.363535, 4.781174, 5.868188], [3.574067, 6.370364, 5.321122], [7.141204, 1.225746, 14.165728], [1.812261, 2.633147, 15.26641], [7.134654, 4.162994, 15.827121], [7.134096, 1.765547, 16.712395], [1.756622, 3.404026, 17.567958], [3.58501, 0.126768, 0.075749], [5.373957, 1.692875, 0.80824], [7.156052, 3.337945, 1.653557], [7.1617, 0.900231, 2.573058], [5.371733, 2.484065, 3.069442], [5.365454, 7.969777, 4.206684], [1.840632, 2.383529, 12.988458], [7.14434, 3.872879, 12.478335], [7.145565, 1.53467, 11.569052], [1.785135, 3.164838, 10.712063], [5.35783, 0.761188, 9.972975], [7.147678, 2.367334, 9.158073], [1.774486, 3.975052, 8.336419], [5.360028, 1.566746, 7.592994], [7.149225, 3.208715, 6.74931], [7.151246, 0.786339, 5.855273], [5.358695, 2.372214, 5.32817], [1.838606, 4.889256, 14.081704], [3.557213, 6.601687, 15.265913], [1.858898, 8.273031, 15.921072], [1.787009, 5.750296, 16.737553], [3.555458, 7.40071, 17.582965], [5.374142, 4.117154, 0.036832], [7.16076, 5.691028, 0.810662], [1.794153, 7.339706, 1.66179], [1.794336, 4.896752, 2.55408], [7.160951, 6.479892, 3.07148], [7.154083, 3.974197, 4.205015], [3.568246, 6.422033, 12.986248], [1.718698, 7.95773, 12.511146], [1.839776, 5.526256, 11.500618], [3.570319, 7.179173, 10.705239], [7.146692, 4.763623, 9.991845], [1.785651, 6.373357, 9.129988], [3.571882, 7.977936, 8.332223], [7.148814, 5.562862, 7.594274], [1.786264, 7.213425, 6.740758], [1.785285, 4.781146, 5.866405], [7.150059, 6.368882, 5.329626]]}, "relaxed_by_dft_angstrom": {"symbols": ["Cu", "Cu", "Cu", "Cu", "Cu", "Cu", "Cu", "Cu", "Cu", "Cu", "Cu", "Cu", "Cu", "Cu", "Cu", "Cu", "Cu", "Cu", "Cu", "Cu", "Cu", "Cu", "Cu", "Cd", "Cu", "Cu", "Cu", "Cu", "Cu", "Cu", "Cu", "Cu", "Cu", "Cu", "Cu", "Cu", "Cu", "Cu", "Cu", "Cu", "Cu", "Cu", "Cu", "Cu", "Cu", "Cu", "Cu", "Cu", "Cu", "Cu", "Cu", "Cu", "Cu", "Cu", "Cu", "Cu", "Cu", "Cu", "Cu", "Cu", "Cu", "Cu", "Cu", "Cu", "Cu", "Cu", "Cu", "Cu", "Cu", "Cu", "Cu", "Cu", "Cu", "Cu", "Cu", "Cu", "Cu", "Cu", "Cu", "Cu", "Cu", "Cu", "Cu", "Cu", "Cu", "Cu", "Cu", "Cu"], "cell": [[7.1536, 0.0, 0.0], [0.0, 7.997968, 0.0], [1.758593, 0.866447, 18.300013]], "positions": [[3.564299, 0.92152, 14.136442], [5.30413, 2.6309, 15.266527], [3.558733, 4.216538, 15.872869], [3.556659, 1.818443, 16.773396], [5.35563, 3.40357, 17.568308], [7.162462, 0.12673, 0.073751], [1.79578, 1.70074, 0.826463], [3.588578, 3.338243, 1.653534], [3.580645, 0.900935, 2.570639], [1.794835, 2.492948, 3.075114], [1.792321, 7.970872, 4.20673], [5.294034, 2.383617, 12.988122], [3.566841, 3.984653, 12.409699], [3.568302, 1.494813, 11.557959], [5.353764, 3.164388, 10.712322], [1.782624, 0.760948, 9.973453], [3.570663, 2.359804, 9.15367], [5.368816, 3.974791, 8.337419], [1.784057, 1.56606, 7.594102], [3.573505, 3.210646, 6.756293], [3.57432, 0.783853, 5.866275], [1.788535, 2.372398, 5.331573], [5.2888, 4.886305, 14.082214], [7.132009, 6.72098, 15.103004], [5.255741, 8.272651, 15.925623], [5.326185, 5.75001, 16.738514], [7.133217, 7.418218, 17.596913], [1.796562, 4.108579, 0.061457], [3.585721, 5.69043, 0.808668], [5.373768, 7.342942, 1.668145], [5.371589, 4.895739, 2.553561], [3.582544, 6.480996, 3.065231], [3.580537, 3.975524, 4.205132], [7.14529, 6.215262, 12.768177], [5.416951, 7.957799, 12.509534], [5.297592, 5.52486, 11.501618], [7.146784, 7.203575, 10.654276], [3.570111, 4.747624, 9.920941], [5.356477, 6.373064, 9.130418], [7.148462, 7.986156, 8.311621], [3.572066, 5.563617, 7.576345], [5.359787, 7.213639, 6.741408], [5.363535, 4.781174, 5.868188], [3.574067, 6.370364, 5.321122], [7.141204, 1.225746, 14.165728], [1.812261, 2.633147, 15.26641], [7.134654, 4.162994, 15.827121], [7.134096, 1.765547, 16.712395], [1.756622, 3.404026, 17.567958], [3.58501, 0.126768, 0.075749], [5.373957, 1.692875, 0.80824], [7.156052, 3.337945, 1.653557], [7.1617, 0.900231, 2.573058], [5.371733, 2.484065, 3.069442], [5.365454, 7.969777, 4.206684], [1.840632, 2.383529, 12.988458], [7.14434, 3.872879, 12.478335], [7.145565, 1.53467, 11.569052], [1.785135, 3.164838, 10.712063], [5.35783, 0.761188, 9.972975], [7.147678, 2.367334, 9.158073], [1.774486, 3.975052, 8.336419], [5.360028, 1.566746, 7.592994], [7.149225, 3.208715, 6.74931], [7.151246, 0.786339, 5.855273], [5.358695, 2.372214, 5.32817], [1.838606, 4.889256, 14.081704], [3.557213, 6.601687, 15.265913], [1.858898, 8.273031, 15.921072], [1.787009, 5.750296, 16.737553], [3.555458, 7.40071, 17.582965], [5.374142, 4.117154, 0.036832], [7.16076, 5.691028, 0.810662], [1.794153, 7.339706, 1.66179], [1.794336, 4.896752, 2.55408], [7.160951, 6.479892, 3.07148], [7.154083, 3.974197, 4.205015], [3.568246, 6.422033, 12.986248], [1.718698, 7.95773, 12.511146], [1.839776, 5.526256, 11.500618], [3.570319, 7.179173, 10.705239], [7.146692, 4.763623, 9.991845], [1.785651, 6.373357, 9.129988], [3.571882, 7.977936, 8.332223], [7.148814, 5.562862, 7.594274], [1.786264, 7.213425, 6.740758], [1.785285, 4.781146, 5.866405], [7.150059, 6.368882, 5.329626]]}}, {"cell": "clean Σ9(221) tilt boundary", "dft_version": "0.2.0", "k_mesh": [4, 4, 2], "energy_eV": -636592.3994712739, "stress_GPa": [[0.9708, -0.0, -0.0], [-0.0, -0.3315, -0.0619], [-0.0, -0.0619, -0.0917]], "total_site_moment_bohr_magnetons": 0.0, "start_made_by": "relaxation in the learned potential PET-OMat", "start_angstrom": {"symbols": ["Cu", "Cu", "Cu", "Cu", "Cu", "Cu", "Cu", "Cu", "Cu", "Cu", "Cu", "Cu", "Cu", "Cu", "Cu", "Cu", "Cu", "Cu", "Cu", "Cu", "Cu", "Cu", "Cu", "Cu", "Cu", "Cu", "Cu", "Cu", "Cu", "Cu", "Cu", "Cu", "Cu", "Cu", "Cu", "Cu", "Cu", "Cu", "Cu", "Cu", "Cu", "Cu", "Cu", "Cu", "Cu", "Cu", "Cu", "Cu", "Cu", "Cu", "Cu", "Cu", "Cu", "Cu", "Cu", "Cu", "Cu", "Cu", "Cu", "Cu", "Cu", "Cu", "Cu", "Cu", "Cu", "Cu", "Cu", "Cu", "Cu", "Cu", "Cu", "Cu", "Cu", "Cu", "Cu", "Cu", "Cu", "Cu", "Cu", "Cu", "Cu", "Cu", "Cu", "Cu", "Cu", "Cu", "Cu", "Cu", "Cu", "Cu", "Cu", "Cu", "Cu", "Cu", "Cu", "Cu"], "cell": [[7.587539, -0.0, -0.0], [-0.0, 7.587539, -0.0], [-0.0, 2.402721, 19.598203]], "positions": [[5.68812, 9.375625, 15.15162], [6.95271, 3.921961, 15.783178], [5.68812, 6.052104, 16.300645], [6.95271, 8.132839, 16.919518], [5.68812, 2.650113, 17.546011], [6.95271, 4.77967, 18.116128], [5.68812, 6.873918, 18.711357], [6.95271, 8.972831, 19.317715], [0.629761, 1.107482, 0.306869], [1.894351, 3.206395, 0.913228], [0.629761, 5.300643, 1.508456], [1.894351, 7.430201, 2.078573], [0.629761, 1.947474, 2.705067], [1.894351, 4.02821, 3.323939], [0.629761, 6.158352, 3.841406], [1.894351, 0.704688, 4.472964], [6.95271, 7.332763, 14.467547], [6.95271, 3.095107, 13.490438], [5.68812, 5.159107, 13.942937], [0.629761, 6.926762, 12.363475], [6.95271, 8.973816, 11.868933], [0.629761, 3.618457, 11.425226], [6.95271, 5.651525, 10.679329], [0.629761, 7.741264, 10.023437], [6.95271, 2.33905, 9.601147], [0.629761, 4.428788, 8.945255], [6.95271, 6.461857, 8.199358], [0.629761, 1.106497, 7.755652], [6.95271, 3.153552, 7.26111], [1.894351, 4.921206, 5.681647], [0.629761, 6.985206, 6.134146], [0.629761, 2.74755, 5.157038], [0.629761, 9.375625, 15.15162], [1.894351, 3.921961, 15.783178], [0.629761, 6.052104, 16.300645], [1.894351, 8.132839, 16.919518], [0.629761, 2.650113, 17.546011], [1.894351, 4.77967, 18.116128], [0.629761, 6.873918, 18.711357], [1.894351, 8.972831, 19.317715], [3.15894, 1.107482, 0.306869], [4.42353, 3.206395, 0.913228], [3.15894, 5.300643, 1.508456], [4.42353, 7.430201, 2.078573], [3.15894, 1.947474, 2.705067], [4.42353, 4.02821, 3.323939], [3.15894, 6.158352, 3.841406], [4.42353, 0.704688, 4.472964], [1.894351, 7.332763, 14.467547], [1.894351, 3.095107, 13.490438], [0.629761, 5.159107, 13.942937], [3.15894, 6.926762, 12.363475], [1.894351, 8.973816, 11.868933], [3.15894, 3.618457, 11.425226], [1.894351, 5.651525, 10.679329], [3.15894, 7.741264, 10.023437], [1.894351, 2.33905, 9.601147], [3.15894, 4.428788, 8.945255], [1.894351, 6.461857, 8.199358], [3.15894, 1.106497, 7.755652], [1.894351, 3.153552, 7.26111], [4.42353, 4.921206, 5.681647], [3.15894, 6.985206, 6.134146], [3.15894, 2.74755, 5.157038], [3.15894, 9.375625, 15.15162], [4.42353, 3.921961, 15.783178], [3.15894, 6.052104, 16.300645], [4.42353, 8.132839, 16.919518], [3.15894, 2.650113, 17.546011], [4.42353, 4.77967, 18.116128], [3.15894, 6.873918, 18.711357], [4.42353, 8.972831, 19.317715], [5.68812, 1.107482, 0.306869], [6.95271, 3.206395, 0.913228], [5.68812, 5.300643, 1.508456], [6.95271, 7.430201, 2.078573], [5.68812, 1.947474, 2.705067], [6.95271, 4.02821, 3.323939], [5.68812, 6.158352, 3.841406], [6.95271, 0.704688, 4.472964], [4.42353, 7.332763, 14.467547], [4.42353, 3.095107, 13.490438], [3.15894, 5.159107, 13.942937], [5.68812, 6.926762, 12.363475], [4.42353, 8.973816, 11.868933], [5.68812, 3.618457, 11.425226], [4.42353, 5.651525, 10.679329], [5.68812, 7.741264, 10.023437], [4.42353, 2.33905, 9.601147], [5.68812, 4.428788, 8.945255], [4.42353, 6.461857, 8.199358], [5.68812, 1.106497, 7.755652], [4.42353, 3.153552, 7.26111], [6.95271, 4.921206, 5.681647], [5.68812, 6.985206, 6.134146], [5.68812, 2.74755, 5.157038]]}, "relaxed_by_dft_angstrom": {"symbols": ["Cu", "Cu", "Cu", "Cu", "Cu", "Cu", "Cu", "Cu", "Cu", "Cu", "Cu", "Cu", "Cu", "Cu", "Cu", "Cu", "Cu", "Cu", "Cu", "Cu", "Cu", "Cu", "Cu", "Cu", "Cu", "Cu", "Cu", "Cu", "Cu", "Cu", "Cu", "Cu", "Cu", "Cu", "Cu", "Cu", "Cu", "Cu", "Cu", "Cu", "Cu", "Cu", "Cu", "Cu", "Cu", "Cu", "Cu", "Cu", "Cu", "Cu", "Cu", "Cu", "Cu", "Cu", "Cu", "Cu", "Cu", "Cu", "Cu", "Cu", "Cu", "Cu", "Cu", "Cu", "Cu", "Cu", "Cu", "Cu", "Cu", "Cu", "Cu", "Cu", "Cu", "Cu", "Cu", "Cu", "Cu", "Cu", "Cu", "Cu", "Cu", "Cu", "Cu", "Cu", "Cu", "Cu", "Cu", "Cu", "Cu", "Cu", "Cu", "Cu", "Cu", "Cu", "Cu", "Cu"], "cell": [[7.587539, 0.0, 0.0], [0.0, 7.587539, 0.0], [0.0, 2.402721, 19.598203]], "positions": [[5.68812, 9.375625, 15.15162], [6.95271, 3.921961, 15.783178], [5.68812, 6.052104, 16.300645], [6.95271, 8.132839, 16.919518], [5.68812, 2.650113, 17.546011], [6.95271, 4.77967, 18.116128], [5.68812, 6.873918, 18.711357], [6.95271, 8.972831, 19.317715], [0.629761, 1.107482, 0.306869], [1.894351, 3.206395, 0.913228], [0.629761, 5.300643, 1.508456], [1.894351, 7.430201, 2.078573], [0.629761, 1.947474, 2.705067], [1.894351, 4.02821, 3.323939], [0.629761, 6.158352, 3.841406], [1.894351, 0.704688, 4.472964], [6.95271, 7.332763, 14.467547], [6.95271, 3.095107, 13.490438], [5.68812, 5.159107, 13.942937], [0.629761, 6.926762, 12.363475], [6.95271, 8.973816, 11.868933], [0.629761, 3.618457, 11.425226], [6.95271, 5.651525, 10.679329], [0.629761, 7.741264, 10.023437], [6.95271, 2.33905, 9.601147], [0.629761, 4.428788, 8.945255], [6.95271, 6.461857, 8.199358], [0.629761, 1.106497, 7.755652], [6.95271, 3.153552, 7.26111], [1.894351, 4.921206, 5.681647], [0.629761, 6.985206, 6.134146], [0.629761, 2.74755, 5.157038], [0.629761, 9.375625, 15.15162], [1.894351, 3.921961, 15.783178], [0.629761, 6.052104, 16.300645], [1.894351, 8.132839, 16.919518], [0.629761, 2.650113, 17.546011], [1.894351, 4.77967, 18.116128], [0.629761, 6.873918, 18.711357], [1.894351, 8.972831, 19.317715], [3.15894, 1.107482, 0.306869], [4.42353, 3.206395, 0.913228], [3.15894, 5.300643, 1.508456], [4.42353, 7.430201, 2.078573], [3.15894, 1.947474, 2.705067], [4.42353, 4.02821, 3.323939], [3.15894, 6.158352, 3.841406], [4.42353, 0.704688, 4.472964], [1.894351, 7.332763, 14.467547], [1.894351, 3.095107, 13.490438], [0.629761, 5.159107, 13.942937], [3.15894, 6.926762, 12.363475], [1.894351, 8.973816, 11.868933], [3.15894, 3.618457, 11.425226], [1.894351, 5.651525, 10.679329], [3.15894, 7.741264, 10.023437], [1.894351, 2.33905, 9.601147], [3.15894, 4.428788, 8.945255], [1.894351, 6.461857, 8.199358], [3.15894, 1.106497, 7.755652], [1.894351, 3.153552, 7.26111], [4.42353, 4.921206, 5.681647], [3.15894, 6.985206, 6.134146], [3.15894, 2.74755, 5.157038], [3.15894, 9.375625, 15.15162], [4.42353, 3.921961, 15.783178], [3.15894, 6.052104, 16.300645], [4.42353, 8.132839, 16.919518], [3.15894, 2.650113, 17.546011], [4.42353, 4.77967, 18.116128], [3.15894, 6.873918, 18.711357], [4.42353, 8.972831, 19.317715], [5.68812, 1.107482, 0.306869], [6.95271, 3.206395, 0.913228], [5.68812, 5.300643, 1.508456], [6.95271, 7.430201, 2.078573], [5.68812, 1.947474, 2.705067], [6.95271, 4.02821, 3.323939], [5.68812, 6.158352, 3.841406], [6.95271, 0.704688, 4.472964], [4.42353, 7.332763, 14.467547], [4.42353, 3.095107, 13.490438], [3.15894, 5.159107, 13.942937], [5.68812, 6.926762, 12.363475], [4.42353, 8.973816, 11.868933], [5.68812, 3.618457, 11.425226], [4.42353, 5.651525, 10.679329], [5.68812, 7.741264, 10.023437], [4.42353, 2.33905, 9.601147], [5.68812, 4.428788, 8.945255], [4.42353, 6.461857, 8.199358], [5.68812, 1.106497, 7.755652], [4.42353, 3.153552, 7.26111], [6.95271, 4.921206, 5.681647], [5.68812, 6.985206, 6.134146], [5.68812, 2.74755, 5.157038]]}}, {"cell": "Σ9(221) tilt boundary with one Cd", "site": "in place of one Cu, 0.3 Å from site 3, with like sites only 2.53 Å apart, 11 neighbours at 2.45–2.80 Å and the next at 3.27", "energy_from_the_grain_eV": -0.36, "k_mesh": [4, 4, 2], "energy_eV": -638229.1619483386, "stress_GPa": [[0.0735, -0.0, -0.0], [-0.0, -1.3435, -0.1442], [-0.0, -0.1442, -1.1274]], "total_site_moment_bohr_magnetons": 0.0, "start_made_by": "relaxation in the learned potential PET-OMat", "start_angstrom": {"symbols": ["Cu", "Cu", "Cu", "Cu", "Cu", "Cu", "Cu", "Cu", "Cu", "Cu", "Cu", "Cu", "Cu", "Cu", "Cu", "Cu", "Cu", "Cu", "Cu", "Cu", "Cu", "Cu", "Cu", "Cu", "Cu", "Cu", "Cu", "Cu", "Cu", "Cu", "Cu", "Cu", "Cu", "Cu", "Cu", "Cu", "Cu", "Cu", "Cu", "Cu", "Cu", "Cu", "Cu", "Cu", "Cu", "Cu", "Cu", "Cu", "Cu", "Cu", "Cu", "Cu", "Cu", "Cu", "Cu", "Cu", "Cu", "Cu", "Cu", "Cu", "Cu", "Cu", "Cu", "Cu", "Cu", "Cu", "Cu", "Cu", "Cu", "Cu", "Cu", "Cu", "Cu", "Cu", "Cu", "Cu", "Cu", "Cu", "Cu", "Cu", "Cu", "Cu", "Cu", "Cu", "Cd", "Cu", "Cu", "Cu", "Cu", "Cu", "Cu", "Cu", "Cu", "Cu", "Cu", "Cu"], "cell": [[7.587539, 0.0, 0.0], [0.0, 7.587539, 0.0], [0.0, 2.402721, 19.598203]], "positions": [[5.673296, 9.420854, 15.137395], [6.960497, 3.927577, 15.825202], [5.69572, 6.106753, 16.369158], [6.953442, 8.179901, 16.907448], [5.691224, 2.676034, 17.57535], [6.956969, 4.811387, 18.137811], [5.69033, 6.920877, 18.731468], [6.954638, 9.002095, 19.331241], [0.630705, 1.134897, 0.322088], [1.89403, 3.242611, 0.915189], [0.630705, 5.330959, 1.511287], [1.894788, 7.453262, 2.092633], [0.630705, 1.978379, 2.696799], [1.89497, 4.065204, 3.321425], [0.630705, 6.172156, 3.853129], [1.894835, 0.733084, 4.465993], [6.959227, 7.396556, 14.411285], [6.945302, 3.127943, 13.478153], [5.734751, 5.212916, 14.114747], [0.630705, 6.784527, 12.306391], [7.014133, 8.899557, 11.918952], [0.630705, 3.592982, 11.409981], [6.971512, 5.583118, 10.54687], [0.630705, 7.703449, 10.020755], [6.950455, 2.309388, 9.625902], [0.630705, 4.354065, 8.834882], [6.955642, 6.422275, 8.156986], [0.630705, 1.061409, 7.795126], [6.950854, 3.052388, 7.20766], [1.895899, 4.930863, 5.727699], [0.630705, 7.0122, 6.115108], [0.630705, 2.783883, 5.110683], [0.630705, 9.417697, 15.144674], [1.888452, 3.927577, 15.825202], [0.630705, 6.096658, 16.302295], [1.895507, 8.179901, 16.907448], [0.630705, 2.67226, 17.571138], [1.89198, 4.811387, 18.137811], [0.630705, 6.91421, 18.704516], [1.894311, 9.002095, 19.331241], [3.15784, 1.136175, 0.328102], [4.424474, 3.245535, 0.929715], [3.15943, 5.33461, 1.520891], [4.424474, 7.455488, 2.096896], [3.159114, 1.978999, 2.700886], [4.424474, 4.067188, 3.328241], [3.159618, 6.174733, 3.858844], [4.424474, 0.73363, 4.468709], [1.889722, 7.396556, 14.411285], [1.903647, 3.127943, 13.478153], [0.630705, 5.168238, 14.006354], [3.113725, 6.680644, 12.318591], [1.834816, 8.899557, 11.918952], [3.148054, 3.649823, 11.414017], [1.877437, 5.583118, 10.54687], [3.146143, 7.692119, 10.039238], [1.898494, 2.309388, 9.625902], [3.159685, 4.363489, 8.84486], [1.893307, 6.422275, 8.156986], [3.160301, 1.058024, 7.811364], [1.898095, 3.052388, 7.20766], [4.424474, 4.933472, 5.733863], [3.159513, 7.016798, 6.120932], [3.160031, 2.784452, 5.110886], [3.175653, 9.420854, 15.137395], [4.424474, 3.962007, 15.875483], [3.153228, 6.106753, 16.369158], [4.424474, 8.18371, 16.927234], [3.157724, 2.676034, 17.57535], [4.424474, 4.818181, 18.168361], [3.158619, 6.920877, 18.731468], [4.424474, 9.007769, 19.338567], [5.691109, 1.136175, 0.328102], [6.954919, 3.242611, 0.915189], [5.689519, 5.33461, 1.520891], [6.954161, 7.453262, 2.092633], [5.689835, 1.978999, 2.700886], [6.953979, 4.065204, 3.321425], [5.689331, 6.174733, 3.858844], [6.954113, 0.733084, 4.465993], [4.424474, 7.324961, 14.479945], [4.424474, 3.335595, 13.55007], [3.114197, 5.212916, 14.114747], [5.735224, 6.680644, 12.318591], [4.424474, 8.898962, 12.163605], [5.700894, 3.649823, 11.414017], [4.424474, 5.596037, 10.553734], [5.702806, 7.692119, 10.039238], [4.424474, 2.31629, 9.620578], [5.689264, 4.363489, 8.84486], [4.424474, 6.429431, 8.165233], [5.688648, 1.058024, 7.811364], [4.424474, 3.053842, 7.209036], [6.95305, 4.930863, 5.727699], [5.689436, 7.016798, 6.120932], [5.688918, 2.784452, 5.110886]]}, "relaxed_by_dft_angstrom": {"symbols": ["Cu", "Cu", "Cu", "Cu", "Cu", "Cu", "Cu", "Cu", "Cu", "Cu", "Cu", "Cu", "Cu", "Cu", "Cu", "Cu", "Cu", "Cu", "Cu", "Cu", "Cu", "Cu", "Cu", "Cu", "Cu", "Cu", "Cu", "Cu", "Cu", "Cu", "Cu", "Cu", "Cu", "Cu", "Cu", "Cu", "Cu", "Cu", "Cu", "Cu", "Cu", "Cu", "Cu", "Cu", "Cu", "Cu", "Cu", "Cu", "Cu", "Cu", "Cu", "Cu", "Cu", "Cu", "Cu", "Cu", "Cu", "Cu", "Cu", "Cu", "Cu", "Cu", "Cu", "Cu", "Cu", "Cu", "Cu", "Cu", "Cu", "Cu", "Cu", "Cu", "Cu", "Cu", "Cu", "Cu", "Cu", "Cu", "Cu", "Cu", "Cu", "Cu", "Cu", "Cu", "Cd", "Cu", "Cu", "Cu", "Cu", "Cu", "Cu", "Cu", "Cu", "Cu", "Cu", "Cu"], "cell": [[7.587539, 0.0, 0.0], [0.0, 7.587539, 0.0], [0.0, 2.402721, 19.598203]], "positions": [[5.673296, 9.420854, 15.137395], [6.960497, 3.927577, 15.825202], [5.69572, 6.106753, 16.369158], [6.953442, 8.179901, 16.907448], [5.691224, 2.676034, 17.57535], [6.956969, 4.811387, 18.137811], [5.69033, 6.920877, 18.731468], [6.954638, 9.002095, 19.331241], [0.630705, 1.134897, 0.322088], [1.89403, 3.242611, 0.915189], [0.630705, 5.330959, 1.511287], [1.894788, 7.453262, 2.092633], [0.630705, 1.978379, 2.696799], [1.89497, 4.065204, 3.321425], [0.630705, 6.172156, 3.853129], [1.894835, 0.733084, 4.465993], [6.959227, 7.396556, 14.411285], [6.945302, 3.127943, 13.478153], [5.734751, 5.212916, 14.114747], [0.630705, 6.784527, 12.306391], [7.014133, 8.899557, 11.918952], [0.630705, 3.592982, 11.409981], [6.971512, 5.583118, 10.54687], [0.630705, 7.703449, 10.020755], [6.950455, 2.309388, 9.625902], [0.630705, 4.354065, 8.834882], [6.955642, 6.422275, 8.156986], [0.630705, 1.061409, 7.795126], [6.950854, 3.052388, 7.20766], [1.895899, 4.930863, 5.727699], [0.630705, 7.0122, 6.115108], [0.630705, 2.783883, 5.110683], [0.630705, 9.417697, 15.144674], [1.888452, 3.927577, 15.825202], [0.630705, 6.096658, 16.302295], [1.895507, 8.179901, 16.907448], [0.630705, 2.67226, 17.571138], [1.89198, 4.811387, 18.137811], [0.630705, 6.91421, 18.704516], [1.894311, 9.002095, 19.331241], [3.15784, 1.136175, 0.328102], [4.424474, 3.245535, 0.929715], [3.15943, 5.33461, 1.520891], [4.424474, 7.455488, 2.096896], [3.159114, 1.978999, 2.700886], [4.424474, 4.067188, 3.328241], [3.159618, 6.174733, 3.858844], [4.424474, 0.73363, 4.468709], [1.889722, 7.396556, 14.411285], [1.903647, 3.127943, 13.478153], [0.630705, 5.168238, 14.006354], [3.113725, 6.680644, 12.318591], [1.834816, 8.899557, 11.918952], [3.148054, 3.649823, 11.414017], [1.877437, 5.583118, 10.54687], [3.146143, 7.692119, 10.039238], [1.898494, 2.309388, 9.625902], [3.159685, 4.363489, 8.84486], [1.893307, 6.422275, 8.156986], [3.160301, 1.058024, 7.811364], [1.898095, 3.052388, 7.20766], [4.424474, 4.933472, 5.733863], [3.159513, 7.016798, 6.120932], [3.160031, 2.784452, 5.110886], [3.175653, 9.420854, 15.137395], [4.424474, 3.962007, 15.875483], [3.153228, 6.106753, 16.369158], [4.424474, 8.18371, 16.927234], [3.157724, 2.676034, 17.57535], [4.424474, 4.818181, 18.168361], [3.158619, 6.920877, 18.731468], [4.424474, 9.007769, 19.338567], [5.691109, 1.136175, 0.328102], [6.954919, 3.242611, 0.915189], [5.689519, 5.33461, 1.520891], [6.954161, 7.453262, 2.092633], [5.689835, 1.978999, 2.700886], [6.953979, 4.065204, 3.321425], [5.689331, 6.174733, 3.858844], [6.954113, 0.733084, 4.465993], [4.424474, 7.324961, 14.479945], [4.424474, 3.335595, 13.55007], [3.114197, 5.212916, 14.114747], [5.735224, 6.680644, 12.318591], [4.424474, 8.898962, 12.163605], [5.700894, 3.649823, 11.414017], [4.424474, 5.596037, 10.553734], [5.702806, 7.692119, 10.039238], [4.424474, 2.31629, 9.620578], [5.689264, 4.363489, 8.84486], [4.424474, 6.429431, 8.165233], [5.688648, 1.058024, 7.811364], [4.424474, 3.053842, 7.209036], [6.95305, 4.930863, 5.727699], [5.689436, 7.016798, 6.120932], [5.688918, 2.784452, 5.110886]]}}, {"cell": "Σ9(221) tilt boundary with one Cd", "site": "in place of one Cu, 0.2 Å from site 6, with like sites only 2.53 Å apart, 13 neighbours at 2.57–3.19 Å and the next at 3.70", "energy_from_the_grain_eV": -0.327, "k_mesh": [4, 4, 2], "energy_eV": -638229.1155287898, "stress_GPa": [[-0.1411, -0.0, -0.0], [-0.0, -1.0491, 0.2724], [-0.0, 0.2724, -1.4449]], "total_site_moment_bohr_magnetons": 0.0, "start_made_by": "relaxation in the learned potential PET-OMat", "start_angstrom": {"symbols": ["Cu", "Cu", "Cu", "Cu", "Cu", "Cu", "Cu", "Cu", "Cu", "Cu", "Cu", "Cu", "Cu", "Cu", "Cu", "Cu", "Cu", "Cu", "Cu", "Cu", "Cu", "Cu", "Cu", "Cu", "Cu", "Cu", "Cu", "Cu", "Cu", "Cu", "Cu", "Cu", "Cu", "Cu", "Cu", "Cu", "Cu", "Cu", "Cu", "Cu", "Cu", "Cu", "Cu", "Cu", "Cu", "Cu", "Cu", "Cu", "Cu", "Cu", "Cu", "Cu", "Cu", "Cu", "Cu", "Cu", "Cu", "Cu", "Cu", "Cu", "Cu", "Cu", "Cu", "Cu", "Cu", "Cu", "Cu", "Cu", "Cu", "Cu", "Cu", "Cu", "Cu", "Cu", "Cu", "Cu", "Cu", "Cu", "Cu", "Cu", "Cu", "Cu", "Cu", "Cu", "Cu", "Cd", "Cu", "Cu", "Cu", "Cu", "Cu", "Cu", "Cu", "Cu", "Cu", "Cu"], "cell": [[7.587539, 0.0, 0.0], [0.0, 7.587539, 0.0], [0.0, 2.402721, 19.598203]], "positions": [[5.689064, 9.337414, 15.215645], [6.957918, 3.900624, 15.829522], [5.689064, 6.043546, 16.32677], [6.954198, 8.104379, 16.957808], [5.689064, 2.632655, 17.579843], [6.954001, 4.770645, 18.138145], [5.689064, 6.860242, 18.737897], [6.954488, 8.960912, 19.340045], [0.631578, 1.102356, 0.318995], [1.895295, 3.199815, 0.923533], [0.630456, 5.293749, 1.52082], [1.895295, 7.429382, 2.084629], [0.63087, 1.950973, 2.706915], [1.895295, 4.030053, 3.329054], [0.630671, 6.162543, 3.839258], [1.895295, 0.716291, 4.462865], [6.952758, 7.32057, 14.459658], [7.002861, 3.003221, 13.586387], [5.689064, 5.125905, 14.021147], [0.64098, 6.89638, 12.357055], [6.967712, 8.936506, 11.87959], [0.683919, 3.662819, 11.458919], [6.996302, 5.778804, 10.557757], [0.648393, 7.810776, 10.00084], [6.970765, 2.369093, 9.57619], [0.630367, 4.45964, 8.908139], [6.958277, 6.523252, 8.161904], [0.637072, 1.137873, 7.722782], [6.957533, 3.17204, 7.241204], [1.895295, 4.937514, 5.675169], [0.635441, 7.004264, 6.11557], [0.631712, 2.755028, 5.153225], [0.643882, 9.326344, 15.22337], [1.895295, 3.903177, 15.805239], [0.627896, 6.036166, 16.303957], [1.895295, 8.093926, 16.963757], [0.633796, 2.632212, 17.577304], [1.895295, 4.770856, 18.126057], [0.629389, 6.855596, 18.734122], [1.895295, 8.958391, 19.340325], [3.159011, 1.102356, 0.318995], [4.424839, 3.20033, 0.928052], [3.160134, 5.293749, 1.52082], [4.423977, 7.430219, 2.085745], [3.15972, 1.950973, 2.706915], [4.424373, 4.030198, 3.33207], [3.159918, 6.162543, 3.839258], [4.423111, 0.716297, 4.465914], [1.895295, 7.304763, 14.470334], [1.895295, 3.039857, 13.538077], [0.627733, 5.127394, 13.947571], [3.149609, 6.89638, 12.357055], [1.895295, 8.973968, 11.866172], [3.10667, 3.662819, 11.458919], [1.895295, 5.694111, 10.625261], [3.142196, 7.810776, 10.00084], [1.895295, 2.391398, 9.595588], [3.160222, 4.45964, 8.908139], [1.895295, 6.500028, 8.180998], [3.153517, 1.137873, 7.722782], [1.895295, 3.176139, 7.246789], [4.424947, 4.941363, 5.678312], [3.155148, 7.004264, 6.11557], [3.158878, 2.755028, 5.153225], [3.146707, 9.326344, 15.22337], [4.42021, 3.900624, 15.829522], [3.162694, 6.036166, 16.303957], [4.42393, 8.104379, 16.957808], [3.156793, 2.632212, 17.577304], [4.424127, 4.770645, 18.138145], [3.1612, 6.855596, 18.734122], [4.42364, 8.960912, 19.340045], [5.689064, 1.101853, 0.322414], [6.953289, 3.20033, 0.928052], [5.689064, 5.295162, 1.521994], [6.954152, 7.430219, 2.085745], [5.689064, 1.950458, 2.709747], [6.953755, 4.030198, 3.33207], [5.689064, 6.163198, 3.839328], [6.955017, 0.716297, 4.465914], [4.42537, 7.32057, 14.459658], [4.375267, 3.003221, 13.586387], [3.162856, 5.127394, 13.947571], [5.689064, 6.859924, 12.351598], [4.410416, 8.936506, 11.87959], [5.689064, 3.778778, 11.520699], [4.381826, 5.778804, 10.557757], [5.689064, 7.816751, 10.004585], [4.407363, 2.369093, 9.57619], [5.689064, 4.492616, 8.857776], [4.419851, 6.523252, 8.161904], [5.689064, 1.142326, 7.723484], [4.420596, 3.17204, 7.241204], [6.953181, 4.941363, 5.678312], [5.689064, 7.008241, 6.11355], [5.689064, 2.755224, 5.154204]]}, "relaxed_by_dft_angstrom": {"symbols": ["Cu", "Cu", "Cu", "Cu", "Cu", "Cu", "Cu", "Cu", "Cu", "Cu", "Cu", "Cu", "Cu", "Cu", "Cu", "Cu", "Cu", "Cu", "Cu", "Cu", "Cu", "Cu", "Cu", "Cu", "Cu", "Cu", "Cu", "Cu", "Cu", "Cu", "Cu", "Cu", "Cu", "Cu", "Cu", "Cu", "Cu", "Cu", "Cu", "Cu", "Cu", "Cu", "Cu", "Cu", "Cu", "Cu", "Cu", "Cu", "Cu", "Cu", "Cu", "Cu", "Cu", "Cu", "Cu", "Cu", "Cu", "Cu", "Cu", "Cu", "Cu", "Cu", "Cu", "Cu", "Cu", "Cu", "Cu", "Cu", "Cu", "Cu", "Cu", "Cu", "Cu", "Cu", "Cu", "Cu", "Cu", "Cu", "Cu", "Cu", "Cu", "Cu", "Cu", "Cu", "Cu", "Cd", "Cu", "Cu", "Cu", "Cu", "Cu", "Cu", "Cu", "Cu", "Cu", "Cu"], "cell": [[7.587539, 0.0, 0.0], [0.0, 7.587539, 0.0], [0.0, 2.402721, 19.598203]], "positions": [[5.689064, 9.337414, 15.215645], [6.957918, 3.900624, 15.829522], [5.689064, 6.043546, 16.32677], [6.954198, 8.104379, 16.957808], [5.689064, 2.632655, 17.579843], [6.954001, 4.770645, 18.138145], [5.689064, 6.860242, 18.737897], [6.954488, 8.960912, 19.340045], [0.631578, 1.102356, 0.318995], [1.895295, 3.199815, 0.923533], [0.630456, 5.293749, 1.52082], [1.895295, 7.429382, 2.084629], [0.63087, 1.950973, 2.706915], [1.895295, 4.030053, 3.329054], [0.630671, 6.162543, 3.839258], [1.895295, 0.716291, 4.462865], [6.952758, 7.32057, 14.459658], [7.002861, 3.003221, 13.586387], [5.689064, 5.125905, 14.021147], [0.64098, 6.89638, 12.357055], [6.967712, 8.936506, 11.87959], [0.683919, 3.662819, 11.458919], [6.996302, 5.778804, 10.557757], [0.648393, 7.810776, 10.00084], [6.970765, 2.369093, 9.57619], [0.630367, 4.45964, 8.908139], [6.958277, 6.523252, 8.161904], [0.637072, 1.137873, 7.722782], [6.957533, 3.17204, 7.241204], [1.895295, 4.937514, 5.675169], [0.635441, 7.004264, 6.11557], [0.631712, 2.755028, 5.153225], [0.643882, 9.326344, 15.22337], [1.895295, 3.903177, 15.805239], [0.627896, 6.036166, 16.303957], [1.895295, 8.093926, 16.963757], [0.633796, 2.632212, 17.577304], [1.895295, 4.770856, 18.126057], [0.629389, 6.855596, 18.734122], [1.895295, 8.958391, 19.340325], [3.159011, 1.102356, 0.318995], [4.424839, 3.20033, 0.928052], [3.160134, 5.293749, 1.52082], [4.423977, 7.430219, 2.085745], [3.15972, 1.950973, 2.706915], [4.424373, 4.030198, 3.33207], [3.159918, 6.162543, 3.839258], [4.423111, 0.716297, 4.465914], [1.895295, 7.304763, 14.470334], [1.895295, 3.039857, 13.538077], [0.627733, 5.127394, 13.947571], [3.149609, 6.89638, 12.357055], [1.895295, 8.973968, 11.866172], [3.10667, 3.662819, 11.458919], [1.895295, 5.694111, 10.625261], [3.142196, 7.810776, 10.00084], [1.895295, 2.391398, 9.595588], [3.160222, 4.45964, 8.908139], [1.895295, 6.500028, 8.180998], [3.153517, 1.137873, 7.722782], [1.895295, 3.176139, 7.246789], [4.424947, 4.941363, 5.678312], [3.155148, 7.004264, 6.11557], [3.158878, 2.755028, 5.153225], [3.146707, 9.326344, 15.22337], [4.42021, 3.900624, 15.829522], [3.162694, 6.036166, 16.303957], [4.42393, 8.104379, 16.957808], [3.156793, 2.632212, 17.577304], [4.424127, 4.770645, 18.138145], [3.1612, 6.855596, 18.734122], [4.42364, 8.960912, 19.340045], [5.689064, 1.101853, 0.322414], [6.953289, 3.20033, 0.928052], [5.689064, 5.295162, 1.521994], [6.954152, 7.430219, 2.085745], [5.689064, 1.950458, 2.709747], [6.953755, 4.030198, 3.33207], [5.689064, 6.163198, 3.839328], [6.955017, 0.716297, 4.465914], [4.42537, 7.32057, 14.459658], [4.375267, 3.003221, 13.586387], [3.162856, 5.127394, 13.947571], [5.689064, 6.859924, 12.351598], [4.410416, 8.936506, 11.87959], [5.689064, 3.778778, 11.520699], [4.381826, 5.778804, 10.557757], [5.689064, 7.816751, 10.004585], [4.407363, 2.369093, 9.57619], [5.689064, 4.492616, 8.857776], [4.419851, 6.523252, 8.161904], [5.689064, 1.142326, 7.723484], [4.420596, 3.17204, 7.241204], [6.953181, 4.941363, 5.678312], [5.689064, 7.008241, 6.11355], [5.689064, 2.755224, 5.154204]]}}, {"cell": "Σ9(221) tilt boundary with one Cd", "site": "in place of one Cu, 0.2 Å from site 8, with like sites only 2.53 Å apart, 11 neighbours at 2.54–2.74 Å and the next at 3.40", "energy_from_the_grain_eV": -0.13, "k_mesh": [4, 4, 2], "energy_eV": -638228.9402004627, "stress_GPa": [[-0.3223, -0.0, -0.0], [-0.0, -1.8602, -0.0363], [-0.0, -0.0363, -0.8883]], "total_site_moment_bohr_magnetons": 0.0, "start_made_by": "relaxation in the learned potential PET-OMat", "start_angstrom": {"symbols": ["Cu", "Cu", "Cu", "Cu", "Cu", "Cu", "Cu", "Cu", "Cu", "Cu", "Cu", "Cu", "Cu", "Cu", "Cu", "Cd", "Cu", "Cu", "Cu", "Cu", "Cu", "Cu", "Cu", "Cu", "Cu", "Cu", "Cu", "Cu", "Cu", "Cu", "Cu", "Cu", "Cu", "Cu", "Cu", "Cu", "Cu", "Cu", "Cu", "Cu", "Cu", "Cu", "Cu", "Cu", "Cu", "Cu", "Cu", "Cu", "Cu", "Cu", "Cu", "Cu", "Cu", "Cu", "Cu", "Cu", "Cu", "Cu", "Cu", "Cu", "Cu", "Cu", "Cu", "Cu", "Cu", "Cu", "Cu", "Cu", "Cu", "Cu", "Cu", "Cu", "Cu", "Cu", "Cu", "Cu", "Cu", "Cu", "Cu", "Cu", "Cu", "Cu", "Cu", "Cu", "Cu", "Cu", "Cu", "Cu", "Cu", "Cu", "Cu", "Cu", "Cu", "Cu", "Cu", "Cu"], "cell": [[7.587539, 0.0, 0.0], [0.0, 7.587539, 0.0], [0.0, 2.402721, 19.598203]], "positions": [[5.689064, 9.389104, 15.145532], [6.953506, 3.933606, 15.783132], [5.689064, 6.063828, 16.300224], [6.954092, 8.147069, 16.911071], [5.689064, 2.661496, 17.541365], [6.952667, 4.788658, 18.110247], [5.689064, 6.890863, 18.697139], [6.954526, 8.985881, 19.307951], [0.629879, 1.112504, 0.295119], [1.895295, 3.215052, 0.886999], [0.629656, 5.310147, 1.488757], [1.895295, 7.419978, 2.053785], [0.606197, 1.970703, 2.66243], [1.895295, 4.036438, 3.284239], [0.607647, 6.123128, 3.845385], [1.895295, 0.750367, 4.633684], [6.954146, 7.344258, 14.472242], [6.954082, 3.115328, 13.493084], [5.689064, 5.170337, 13.950721], [0.632596, 6.935623, 12.374855], [6.95517, 8.97893, 11.894563], [0.631672, 3.608242, 11.42405], [6.954428, 5.641093, 10.709539], [0.630662, 7.746163, 10.051972], [6.956571, 2.329582, 9.612688], [0.632753, 4.416837, 8.951506], [6.938001, 6.457808, 8.282091], [0.628341, 1.086705, 7.765893], [6.950588, 3.137954, 7.270922], [1.895295, 4.92319, 5.678055], [0.566336, 6.872201, 6.232555], [0.578099, 2.877313, 5.126612], [0.630727, 9.388709, 15.143794], [1.895295, 3.933072, 15.778664], [0.630244, 6.062458, 16.29734], [1.895295, 8.14452, 16.907778], [0.630831, 2.660832, 17.536405], [1.895295, 4.788037, 18.105878], [0.630158, 6.88545, 18.696356], [1.895295, 8.979363, 19.2972], [3.16071, 1.112504, 0.295119], [4.430931, 3.2205, 0.88787], [3.160933, 5.310147, 1.488757], [4.420861, 7.435078, 2.083874], [3.184392, 1.970703, 2.66243], [4.441717, 4.043415, 3.282269], [3.182942, 6.123128, 3.845385], [4.46978, 0.704285, 4.50302], [1.895295, 7.343619, 14.471408], [1.895295, 3.111336, 13.489065], [0.630979, 5.170536, 13.945232], [3.157993, 6.935623, 12.374855], [1.895295, 8.981376, 11.880224], [3.158917, 3.608242, 11.42405], [1.895295, 5.643229, 10.701503], [3.159927, 7.746163, 10.051972], [1.895295, 2.331147, 9.596749], [3.157836, 4.416837, 8.951506], [1.895295, 6.461708, 8.259013], [3.162248, 1.086705, 7.765893], [1.895295, 3.131938, 7.244968], [4.459954, 4.904479, 5.678813], [3.224253, 6.872201, 6.232555], [3.21249, 2.877313, 5.126612], [3.159862, 9.388709, 15.143794], [4.424622, 3.933606, 15.783132], [3.160345, 6.062458, 16.29734], [4.424036, 8.147069, 16.911071], [3.159758, 2.660832, 17.536405], [4.425461, 4.788658, 18.110247], [3.160432, 6.88545, 18.696356], [4.423603, 8.985881, 19.307951], [5.689064, 1.112647, 0.305925], [6.947198, 3.2205, 0.88787], [5.689064, 5.323042, 1.490439], [6.957267, 7.435078, 2.083874], [5.689064, 1.948793, 2.697409], [6.936411, 4.043415, 3.282269], [5.689064, 6.167738, 3.847048], [6.908348, 0.704285, 4.50302], [4.423982, 7.344258, 14.472242], [4.424046, 3.115328, 13.493084], [3.159611, 5.170536, 13.945232], [5.689064, 6.933103, 12.37993], [4.422958, 8.97893, 11.894563], [5.689064, 3.60721, 11.430324], [4.423701, 5.641093, 10.709539], [5.689064, 7.750086, 10.067109], [4.421557, 2.329582, 9.612688], [5.689064, 4.408785, 8.969118], [4.440128, 6.457808, 8.282091], [5.689064, 1.095079, 7.785939], [4.42754, 3.137954, 7.270922], [6.918174, 4.904479, 5.678813], [5.689064, 6.962791, 6.182218], [5.689064, 2.758885, 5.145897]]}, "relaxed_by_dft_angstrom": {"symbols": ["Cu", "Cu", "Cu", "Cu", "Cu", "Cu", "Cu", "Cu", "Cu", "Cu", "Cu", "Cu", "Cu", "Cu", "Cu", "Cd", "Cu", "Cu", "Cu", "Cu", "Cu", "Cu", "Cu", "Cu", "Cu", "Cu", "Cu", "Cu", "Cu", "Cu", "Cu", "Cu", "Cu", "Cu", "Cu", "Cu", "Cu", "Cu", "Cu", "Cu", "Cu", "Cu", "Cu", "Cu", "Cu", "Cu", "Cu", "Cu", "Cu", "Cu", "Cu", "Cu", "Cu", "Cu", "Cu", "Cu", "Cu", "Cu", "Cu", "Cu", "Cu", "Cu", "Cu", "Cu", "Cu", "Cu", "Cu", "Cu", "Cu", "Cu", "Cu", "Cu", "Cu", "Cu", "Cu", "Cu", "Cu", "Cu", "Cu", "Cu", "Cu", "Cu", "Cu", "Cu", "Cu", "Cu", "Cu", "Cu", "Cu", "Cu", "Cu", "Cu", "Cu", "Cu", "Cu", "Cu"], "cell": [[7.587539, 0.0, 0.0], [0.0, 7.587539, 0.0], [0.0, 2.402721, 19.598203]], "positions": [[5.689064, 9.389104, 15.145532], [6.953506, 3.933606, 15.783132], [5.689064, 6.063828, 16.300224], [6.954092, 8.147069, 16.911071], [5.689064, 2.661496, 17.541365], [6.952667, 4.788658, 18.110247], [5.689064, 6.890863, 18.697139], [6.954526, 8.985881, 19.307951], [0.629879, 1.112504, 0.295119], [1.895295, 3.215052, 0.886999], [0.629656, 5.310147, 1.488757], [1.895295, 7.419978, 2.053785], [0.606197, 1.970703, 2.66243], [1.895295, 4.036438, 3.284239], [0.607647, 6.123128, 3.845385], [1.895295, 0.750367, 4.633684], [6.954146, 7.344258, 14.472242], [6.954082, 3.115328, 13.493084], [5.689064, 5.170337, 13.950721], [0.632596, 6.935623, 12.374855], [6.95517, 8.97893, 11.894563], [0.631672, 3.608242, 11.42405], [6.954428, 5.641093, 10.709539], [0.630662, 7.746163, 10.051972], [6.956571, 2.329582, 9.612688], [0.632753, 4.416837, 8.951506], [6.938001, 6.457808, 8.282091], [0.628341, 1.086705, 7.765893], [6.950588, 3.137954, 7.270922], [1.895295, 4.92319, 5.678055], [0.566336, 6.872201, 6.232555], [0.578099, 2.877313, 5.126612], [0.630727, 9.388709, 15.143794], [1.895295, 3.933072, 15.778664], [0.630244, 6.062458, 16.29734], [1.895295, 8.14452, 16.907778], [0.630831, 2.660832, 17.536405], [1.895295, 4.788037, 18.105878], [0.630158, 6.88545, 18.696356], [1.895295, 8.979363, 19.2972], [3.16071, 1.112504, 0.295119], [4.430931, 3.2205, 0.88787], [3.160933, 5.310147, 1.488757], [4.420861, 7.435078, 2.083874], [3.184392, 1.970703, 2.66243], [4.441717, 4.043415, 3.282269], [3.182942, 6.123128, 3.845385], [4.46978, 0.704285, 4.50302], [1.895295, 7.343619, 14.471408], [1.895295, 3.111336, 13.489065], [0.630979, 5.170536, 13.945232], [3.157993, 6.935623, 12.374855], [1.895295, 8.981376, 11.880224], [3.158917, 3.608242, 11.42405], [1.895295, 5.643229, 10.701503], [3.159927, 7.746163, 10.051972], [1.895295, 2.331147, 9.596749], [3.157836, 4.416837, 8.951506], [1.895295, 6.461708, 8.259013], [3.162248, 1.086705, 7.765893], [1.895295, 3.131938, 7.244968], [4.459954, 4.904479, 5.678813], [3.224253, 6.872201, 6.232555], [3.21249, 2.877313, 5.126612], [3.159862, 9.388709, 15.143794], [4.424622, 3.933606, 15.783132], [3.160345, 6.062458, 16.29734], [4.424036, 8.147069, 16.911071], [3.159758, 2.660832, 17.536405], [4.425461, 4.788658, 18.110247], [3.160432, 6.88545, 18.696356], [4.423603, 8.985881, 19.307951], [5.689064, 1.112647, 0.305925], [6.947198, 3.2205, 0.88787], [5.689064, 5.323042, 1.490439], [6.957267, 7.435078, 2.083874], [5.689064, 1.948793, 2.697409], [6.936411, 4.043415, 3.282269], [5.689064, 6.167738, 3.847048], [6.908348, 0.704285, 4.50302], [4.423982, 7.344258, 14.472242], [4.424046, 3.115328, 13.493084], [3.159611, 5.170536, 13.945232], [5.689064, 6.933103, 12.37993], [4.422958, 8.97893, 11.894563], [5.689064, 3.60721, 11.430324], [4.423701, 5.641093, 10.709539], [5.689064, 7.750086, 10.067109], [4.421557, 2.329582, 9.612688], [5.689064, 4.408785, 8.969118], [4.440128, 6.457808, 8.282091], [5.689064, 1.095079, 7.785939], [4.42754, 3.137954, 7.270922], [6.918174, 4.904479, 5.678813], [5.689064, 6.962791, 6.182218], [5.689064, 2.758885, 5.145897]]}}, {"cell": "clean Σ5(100) twist boundary", "dft_version": "0.2.0", "k_mesh": [4, 4, 2], "energy_eV": -663116.5369925527, "stress_GPa": [[1.9178, -0.0, -0.0], [-0.0, 1.9178, -0.0], [-0.0, -0.0, 0.3681]], "total_site_moment_bohr_magnetons": 0.0, "start_made_by": "relaxation in the learned potential PET-OMat", "start_angstrom": {"symbols": ["Cu", "Cu", "Cu", "Cu", "Cu", "Cu", "Cu", "Cu", "Cu", "Cu", "Cu", "Cu", "Cu", "Cu", "Cu", "Cu", "Cu", "Cu", "Cu", "Cu", "Cu", "Cu", "Cu", "Cu", "Cu", "Cu", "Cu", "Cu", "Cu", "Cu", "Cu", "Cu", "Cu", "Cu", "Cu", "Cu", "Cu", "Cu", "Cu", "Cu", "Cu", "Cu", "Cu", "Cu", "Cu", "Cu", "Cu", "Cu", "Cu", "Cu", "Cu", "Cu", "Cu", "Cu", "Cu", "Cu", "Cu", "Cu", "Cu", "Cu", "Cu", "Cu", "Cu", "Cu", "Cu", "Cu", "Cu", "Cu", "Cu", "Cu", "Cu", "Cu", "Cu", "Cu", "Cu", "Cu", "Cu", "Cu", "Cu", "Cu", "Cu", "Cu", "Cu", "Cu", "Cu", "Cu", "Cu", "Cu", "Cu", "Cu", "Cu", "Cu", "Cu", "Cu", "Cu", "Cu", "Cu", "Cu", "Cu", "Cu"], "cell": [[7.587539, -2.52918, 0.0], [2.52918, 7.587539, 0.0], [0.0, 0.0, 18.470154]], "positions": [[7.261656, 2.404228, 14.941692], [2.287667, 2.34322, 14.941692], [2.275986, 4.945088, 14.718425], [9.851844, 5.017777, 14.941692], [7.407034, -0.10159, 14.941692], [8.618643, 3.662441, 16.676034], [3.520868, 3.698556, 16.676034], [6.051698, 1.131611, 16.676034], [1.011396, 1.151319, 16.74681], [8.616992, 1.171027, 16.676034], [9.851674, 4.936952, 0.010568], [7.326209, -0.10142, 0.010568], [7.342481, 2.404058, 0.010568], [2.287837, 2.424045, 0.010568], [2.275986, 4.945088, 0.010568], [1.011396, 1.151319, 1.74448], [8.616992, 1.171027, 1.815255], [8.618643, 3.662441, 1.815255], [3.520868, 3.698556, 1.815255], [6.051698, 1.131611, 1.815255], [2.287667, 2.34322, 3.549598], [2.275986, 4.945088, 3.772865], [4.793484, 2.488598, 3.549598], [7.407034, -0.10159, 3.549598], [7.261656, 2.404228, 3.549598], [8.144241, 2.110033, 12.784675], [2.581862, 3.225805, 12.784675], [9.557648, 4.135192, 12.784675], [6.524449, 0.192605, 12.784675], [1.011396, 1.151319, 13.007942], [2.275986, 4.945088, 10.979556], [4.32593, 3.430202, 11.050332], [6.320052, 1.936674, 11.050332], [8.348638, 0.365964, 11.050332], [7.81358, 3.930795, 11.050332], [6.58921, 0.144246, 9.245645], [1.011396, 1.151319, 9.245645], [8.07948, 2.158392, 9.245645], [2.533503, 3.161043, 9.245645], [9.606008, 4.199954, 9.245645], [8.348638, 0.365964, 7.440958], [2.755221, 1.401616, 7.440958], [2.275986, 4.945088, 7.511734], [4.32593, 3.430202, 7.440958], [6.320052, 1.936674, 7.440958], [2.581862, 3.225805, 5.706615], [9.557648, 4.135192, 5.706615], [6.524449, 0.192605, 5.706615], [1.011396, 1.151319, 5.483348], [8.144241, 2.110033, 5.706615], [2.203297, -0.124952, 14.941692], [7.346026, 4.872399, 14.941692], [4.805165, -0.113271, 14.718425], [4.793484, 2.488598, 14.941692], [4.877854, 4.956769, 14.941692], [3.560284, 1.133261, 16.676034], [6.050047, -1.359803, 16.676034], [3.522518, 6.18997, 16.676034], [6.069755, 3.680498, 16.74681], [6.087813, 6.229386, 16.676034], [4.793315, 2.407773, 0.010568], [4.797029, 4.956939, 0.010568], [2.284122, -0.125121, 0.010568], [7.346196, 4.953224, 0.010568], [4.805165, -0.113271, 0.010568], [6.069755, 3.680498, 1.74448], [6.087813, 6.229386, 1.815255], [3.560284, 1.133261, 1.815255], [6.050047, -1.359803, 1.815255], [3.522518, 6.18997, 1.815255], [7.346026, 4.872399, 3.549598], [4.805165, -0.113271, 3.772865], [9.851844, 5.017777, 3.549598], [4.877854, 4.956769, 3.549598], [2.203297, -0.124952, 3.549598], [3.085882, -0.419147, 12.784675], [7.640221, 5.754985, 12.784675], [4.499289, 1.606012, 12.784675], [3.995269, 5.250964, 12.784675], [6.069755, 3.680498, 13.007942], [4.805165, -0.113271, 10.979556], [6.85511, -1.628157, 11.050332], [3.790872, 6.995033, 11.050332], [5.819459, 5.424323, 11.050332], [2.755221, 1.401616, 11.050332], [4.060031, 5.202605, 9.245645], [6.069755, 3.680498, 9.245645], [3.021121, -0.370788, 9.245645], [7.591862, 5.690223, 9.245645], [4.547649, 1.670774, 9.245645], [5.819459, 5.424323, 7.440958], [7.81358, 3.930795, 7.440958], [4.805165, -0.113271, 7.511734], [6.85511, -1.628157, 7.440958], [3.790872, 6.995033, 7.440958], [7.640221, 5.754985, 5.706615], [4.499289, 1.606012, 5.706615], [3.995269, 5.250964, 5.706615], [6.069755, 3.680498, 5.483348], [3.085882, -0.419147, 5.706615]]}, "relaxed_by_dft_angstrom": {"symbols": ["Cu", "Cu", "Cu", "Cu", "Cu", "Cu", "Cu", "Cu", "Cu", "Cu", "Cu", "Cu", "Cu", "Cu", "Cu", "Cu", "Cu", "Cu", "Cu", "Cu", "Cu", "Cu", "Cu", "Cu", "Cu", "Cu", "Cu", "Cu", "Cu", "Cu", "Cu", "Cu", "Cu", "Cu", "Cu", "Cu", "Cu", "Cu", "Cu", "Cu", "Cu", "Cu", "Cu", "Cu", "Cu", "Cu", "Cu", "Cu", "Cu", "Cu", "Cu", "Cu", "Cu", "Cu", "Cu", "Cu", "Cu", "Cu", "Cu", "Cu", "Cu", "Cu", "Cu", "Cu", "Cu", "Cu", "Cu", "Cu", "Cu", "Cu", "Cu", "Cu", "Cu", "Cu", "Cu", "Cu", "Cu", "Cu", "Cu", "Cu", "Cu", "Cu", "Cu", "Cu", "Cu", "Cu", "Cu", "Cu", "Cu", "Cu", "Cu", "Cu", "Cu", "Cu", "Cu", "Cu", "Cu", "Cu", "Cu", "Cu"], "cell": [[7.587539, -2.52918, 0.0], [2.52918, 7.587539, 0.0], [0.0, 0.0, 18.470154]], "positions": [[7.261656, 2.404228, 14.941692], [2.287667, 2.34322, 14.941692], [2.275986, 4.945088, 14.718425], [9.851844, 5.017777, 14.941692], [7.407034, -0.10159, 14.941692], [8.618643, 3.662441, 16.676035], [3.520868, 3.698556, 16.676035], [6.051698, 1.131611, 16.676035], [1.011396, 1.151319, 16.74681], [8.616992, 1.171027, 16.676035], [9.851674, 4.936952, 0.010568], [7.326209, -0.10142, 0.010568], [7.342481, 2.404058, 0.010568], [2.287836, 2.424045, 0.010568], [2.275986, 4.945088, 0.010568], [1.011396, 1.151319, 1.744479], [8.616992, 1.171027, 1.815255], [8.618643, 3.662441, 1.815255], [3.520868, 3.698556, 1.815255], [6.051698, 1.131611, 1.815255], [2.287667, 2.34322, 3.549598], [2.275986, 4.945088, 3.772865], [4.793484, 2.488598, 3.549598], [7.407034, -0.10159, 3.549598], [7.261656, 2.404228, 3.549598], [8.144241, 2.110032, 12.784675], [2.581862, 3.225805, 12.784675], [9.557649, 4.135192, 12.784675], [6.524449, 0.192605, 12.784675], [1.011396, 1.151319, 13.007942], [2.275986, 4.945088, 10.979556], [4.32593, 3.430202, 11.050332], [6.320052, 1.936674, 11.050332], [8.348638, 0.365964, 11.050332], [7.81358, 3.930795, 11.050332], [6.58921, 0.144246, 9.245645], [1.011396, 1.151319, 9.245645], [8.07948, 2.158392, 9.245645], [2.533503, 3.161043, 9.245645], [9.606008, 4.199954, 9.245645], [8.348638, 0.365964, 7.440958], [2.755221, 1.401616, 7.440958], [2.275986, 4.945088, 7.511733], [4.32593, 3.430202, 7.440958], [6.320052, 1.936674, 7.440958], [2.581862, 3.225805, 5.706615], [9.557649, 4.135192, 5.706615], [6.524449, 0.192605, 5.706615], [1.011396, 1.151319, 5.483348], [8.144241, 2.110032, 5.706615], [2.203297, -0.124952, 14.941692], [7.346026, 4.872399, 14.941692], [4.805165, -0.113271, 14.718425], [4.793484, 2.488598, 14.941692], [4.877854, 4.956769, 14.941692], [3.560283, 1.133261, 16.676035], [6.050047, -1.359803, 16.676035], [3.522518, 6.18997, 16.676035], [6.069755, 3.680498, 16.74681], [6.087813, 6.229386, 16.676035], [4.793315, 2.407773, 0.010568], [4.797029, 4.956939, 0.010568], [2.284122, -0.125122, 0.010568], [7.346196, 4.953224, 0.010568], [4.805165, -0.113271, 0.010568], [6.069755, 3.680498, 1.744479], [6.087813, 6.229386, 1.815255], [3.560283, 1.133261, 1.815255], [6.050047, -1.359803, 1.815255], [3.522518, 6.18997, 1.815255], [7.346026, 4.872399, 3.549598], [4.805165, -0.113271, 3.772865], [9.851844, 5.017777, 3.549598], [4.877854, 4.956769, 3.549598], [2.203297, -0.124952, 3.549598], [3.085882, -0.419147, 12.784675], [7.640221, 5.754985, 12.784675], [4.499289, 1.606012, 12.784675], [3.995269, 5.250964, 12.784675], [6.069755, 3.680498, 13.007942], [4.805165, -0.113271, 10.979556], [6.85511, -1.628158, 11.050332], [3.790872, 6.995033, 11.050332], [5.819459, 5.424323, 11.050332], [2.755221, 1.401616, 11.050332], [4.060031, 5.202605, 9.245645], [6.069755, 3.680498, 9.245645], [3.02112, -0.370788, 9.245645], [7.591862, 5.690223, 9.245645], [4.547648, 1.670774, 9.245645], [5.819459, 5.424323, 7.440958], [7.81358, 3.930795, 7.440958], [4.805165, -0.113271, 7.511733], [6.85511, -1.628158, 7.440958], [3.790872, 6.995033, 7.440958], [7.640221, 5.754985, 5.706615], [4.499289, 1.606012, 5.706615], [3.995269, 5.250964, 5.706615], [6.069755, 3.680498, 5.483348], [3.085882, -0.419147, 5.706615]]}}, {"cell": "Σ5(100) twist boundary with one Cd", "site": "in place of one Cu, 0.0 Å from site 2, 12 neighbours at 2.67–2.71 Å and the next at 3.49", "energy_from_the_grain_eV": -0.643, "k_mesh": [4, 4, 2], "energy_eV": -664753.5839636037, "stress_GPa": [[0.9801, 0.0, 0.0], [0.0, 0.9801, -0.0], [0.0, -0.0, -0.6064]], "total_site_moment_bohr_magnetons": 0.0, "start_made_by": "relaxation in the learned potential PET-OMat", "start_angstrom": {"symbols": ["Cu", "Cu", "Cu", "Cu", "Cu", "Cu", "Cu", "Cu", "Cu", "Cu", "Cu", "Cu", "Cu", "Cu", "Cu", "Cu", "Cu", "Cu", "Cu", "Cu", "Cu", "Cd", "Cu", "Cu", "Cu", "Cu", "Cu", "Cu", "Cu", "Cu", "Cu", "Cu", "Cu", "Cu", "Cu", "Cu", "Cu", "Cu", "Cu", "Cu", "Cu", "Cu", "Cu", "Cu", "Cu", "Cu", "Cu", "Cu", "Cu", "Cu", "Cu", "Cu", "Cu", "Cu", "Cu", "Cu", "Cu", "Cu", "Cu", "Cu", "Cu", "Cu", "Cu", "Cu", "Cu", "Cu", "Cu", "Cu", "Cu", "Cu", "Cu", "Cu", "Cu", "Cu", "Cu", "Cu", "Cu", "Cu", "Cu", "Cu", "Cu", "Cu", "Cu", "Cu", "Cu", "Cu", "Cu", "Cu", "Cu", "Cu", "Cu", "Cu", "Cu", "Cu", "Cu", "Cu", "Cu", "Cu", "Cu", "Cu"], "cell": [[7.587539, -2.52918, 0.0], [2.52918, 7.587539, 0.0], [0.0, 0.0, 18.470154]], "positions": [[7.261815, 2.407056, 14.93783], [2.289024, 2.34613, 14.93783], [2.276703, 4.948557, 14.719012], [9.851921, 5.021804, 14.93783], [7.411216, -0.097786, 14.935742], [8.620193, 3.666141, 16.666798], [3.520752, 3.701794, 16.666798], [6.050499, 1.133605, 16.659105], [1.012113, 1.154788, 16.732824], [8.617479, 1.175328, 16.666798], [9.855306, 4.949274, -0.012836], [7.318286, -0.098324, -0.012526], [7.334345, 2.410441, -0.012836], [2.285639, 2.41866, -0.012836], [2.276703, 4.948557, -0.002012], [1.012113, 1.154788, 1.729418], [8.585761, 1.156975, 1.761799], [8.60184, 3.697858, 1.761799], [3.539105, 3.670076, 1.761799], [6.033566, 1.143655, 1.801709], [2.277403, 2.251294, 3.571773], [2.276703, 4.948557, 3.784885], [4.741281, 2.494208, 3.552367], [7.409893, -0.045201, 3.552367], [7.166978, 2.418677, 3.571773], [8.147147, 2.1132, 12.78933], [2.58288, 3.231462, 12.78933], [9.558065, 4.136472, 12.78933], [6.52454, 0.199254, 12.788569], [1.012113, 1.154788, 13.011131], [2.276703, 4.948557, 10.988761], [4.325307, 3.43449, 11.061983], [6.321445, 1.942954, 11.063849], [8.350175, 0.370773, 11.061983], [7.815638, 3.933444, 11.061983], [6.58839, 0.148175, 9.271985], [1.012113, 1.154788, 9.267928], [8.081576, 2.161142, 9.261254], [2.534938, 3.165891, 9.261254], [9.606007, 4.202043, 9.261254], [8.345576, 0.361911, 7.473008], [2.767452, 1.396322, 7.476033], [2.276703, 4.948557, 7.522112], [4.334169, 3.429891, 7.473008], [6.312007, 1.928628, 7.476033], [2.577739, 3.177811, 5.765676], [9.563206, 4.190123, 5.765676], [6.524822, 0.173793, 5.723566], [1.012113, 1.154788, 5.516428], [8.093496, 2.118341, 5.765676], [2.200549, -0.121819, 14.935742], [7.347079, 4.872403, 14.935742], [4.805882, -0.109802, 14.712057], [4.793866, 2.495531, 14.935742], [4.87913, 4.960878, 14.93783], [3.562475, 1.134814, 16.659105], [6.04929, -1.354418, 16.659105], [3.523466, 6.192606, 16.666798], [6.070472, 3.683967, 16.732824], [6.090446, 6.23433, 16.659105], [4.794404, 2.402601, -0.012526], [4.8066, 4.957494, -0.012836], [2.293479, -0.121281, -0.012526], [7.346541, 4.965334, -0.012526], [4.805882, -0.109802, -0.007876], [6.070472, 3.683967, 1.729418], [6.107379, 6.224279, 1.801709], [3.552425, 1.117881, 1.801709], [6.05934, -1.337485, 1.801709], [3.555184, 6.210959, 1.761799], [7.399664, 4.873726, 3.552367], [4.805882, -0.109802, 3.776709], [9.863542, 5.116641, 3.571773], [4.973967, 4.949257, 3.571773], [2.201872, -0.174404, 3.552367], [3.087225, -0.418859, 12.788569], [7.644119, 5.759079, 12.788569], [4.496826, 1.608855, 12.788569], [3.993798, 5.254734, 12.78933], [6.070472, 3.683967, 13.011131], [4.805882, -0.109802, 10.995482], [6.858638, -1.625365, 11.063849], [3.79077, 6.997161, 11.061983], [5.8195, 5.424981, 11.063849], [2.753127, 1.40576, 11.063849], [4.059369, 5.206792, 9.261254], [6.070472, 3.683967, 9.267928], [3.023374, -0.36778, 9.271985], [7.59304, 5.695229, 9.271985], [4.547905, 1.672706, 9.271985], [5.828938, 5.439306, 7.476033], [7.806775, 3.938043, 7.473008], [4.805882, -0.109802, 7.535277], [6.844313, -1.615927, 7.476033], [3.795369, 7.006024, 7.473008], [7.618658, 5.758797, 5.723566], [4.522287, 1.609137, 5.723566], [4.047449, 5.249593, 5.765676], [6.070472, 3.683967, 5.516428], [3.086943, -0.393398, 5.723566]]}, "relaxed_by_dft_angstrom": {"symbols": ["Cu", "Cu", "Cu", "Cu", "Cu", "Cu", "Cu", "Cu", "Cu", "Cu", "Cu", "Cu", "Cu", "Cu", "Cu", "Cu", "Cu", "Cu", "Cu", "Cu", "Cu", "Cd", "Cu", "Cu", "Cu", "Cu", "Cu", "Cu", "Cu", "Cu", "Cu", "Cu", "Cu", "Cu", "Cu", "Cu", "Cu", "Cu", "Cu", "Cu", "Cu", "Cu", "Cu", "Cu", "Cu", "Cu", "Cu", "Cu", "Cu", "Cu", "Cu", "Cu", "Cu", "Cu", "Cu", "Cu", "Cu", "Cu", "Cu", "Cu", "Cu", "Cu", "Cu", "Cu", "Cu", "Cu", "Cu", "Cu", "Cu", "Cu", "Cu", "Cu", "Cu", "Cu", "Cu", "Cu", "Cu", "Cu", "Cu", "Cu", "Cu", "Cu", "Cu", "Cu", "Cu", "Cu", "Cu", "Cu", "Cu", "Cu", "Cu", "Cu", "Cu", "Cu", "Cu", "Cu", "Cu", "Cu", "Cu", "Cu"], "cell": [[7.587539, -2.52918, 0.0], [2.52918, 7.587539, 0.0], [0.0, 0.0, 18.470154]], "positions": [[7.261815, 2.407056, 14.93783], [2.289024, 2.34613, 14.93783], [2.276703, 4.948557, 14.719012], [9.851921, 5.021804, 14.93783], [7.411216, -0.097786, 14.935742], [8.620193, 3.66614, 16.666798], [3.520752, 3.701794, 16.666798], [6.050499, 1.133605, 16.659105], [1.012113, 1.154788, 16.732824], [8.617479, 1.175328, 16.666798], [9.855306, 4.949274, -0.012836], [7.318286, -0.098324, -0.012526], [7.334345, 2.410441, -0.012836], [2.285639, 2.41866, -0.012836], [2.276703, 4.948557, -0.002012], [1.012113, 1.154788, 1.729418], [8.585761, 1.156975, 1.761799], [8.60184, 3.697858, 1.761799], [3.539105, 3.670076, 1.761799], [6.033566, 1.143655, 1.801709], [2.277403, 2.251293, 3.571773], [2.276703, 4.948557, 3.784885], [4.741281, 2.494208, 3.552367], [7.409893, -0.045201, 3.552367], [7.166978, 2.418677, 3.571773], [8.147147, 2.1132, 12.78933], [2.58288, 3.231462, 12.78933], [9.558065, 4.136472, 12.78933], [6.52454, 0.199254, 12.788569], [1.012113, 1.154788, 13.011131], [2.276703, 4.948557, 10.988761], [4.325307, 3.43449, 11.061983], [6.321445, 1.942953, 11.063849], [8.350175, 0.370773, 11.061983], [7.815638, 3.933444, 11.061983], [6.58839, 0.148175, 9.271985], [1.012113, 1.154788, 9.267928], [8.081576, 2.161142, 9.261254], [2.534938, 3.165891, 9.261254], [9.606007, 4.202043, 9.261254], [8.345576, 0.361911, 7.473008], [2.767452, 1.396322, 7.476033], [2.276703, 4.948557, 7.522112], [4.334169, 3.429891, 7.473008], [6.312007, 1.928628, 7.476033], [2.577739, 3.177811, 5.765676], [9.563206, 4.190123, 5.765676], [6.524822, 0.173793, 5.723566], [1.012113, 1.154788, 5.516428], [8.093496, 2.118341, 5.765676], [2.200549, -0.121819, 14.935742], [7.347079, 4.872403, 14.935742], [4.805882, -0.109802, 14.712057], [4.793866, 2.495531, 14.935742], [4.87913, 4.960878, 14.93783], [3.562475, 1.134814, 16.659105], [6.04929, -1.354419, 16.659105], [3.523466, 6.192606, 16.666798], [6.070472, 3.683967, 16.732824], [6.090446, 6.234329, 16.659105], [4.794404, 2.402601, -0.012526], [4.8066, 4.957493, -0.012836], [2.293479, -0.121281, -0.012526], [7.346541, 4.965333, -0.012526], [4.805882, -0.109802, -0.007876], [6.070472, 3.683967, 1.729418], [6.107379, 6.224279, 1.801709], [3.552425, 1.117881, 1.801709], [6.05934, -1.337486, 1.801709], [3.555184, 6.210959, 1.761799], [7.399664, 4.873726, 3.552367], [4.805882, -0.109802, 3.776709], [9.863542, 5.116641, 3.571773], [4.973967, 4.949257, 3.571773], [2.201872, -0.174404, 3.552367], [3.087225, -0.418859, 12.788569], [7.644119, 5.759079, 12.788569], [4.496826, 1.608855, 12.788569], [3.993798, 5.254734, 12.78933], [6.070472, 3.683967, 13.011131], [4.805882, -0.109802, 10.995482], [6.858638, -1.625365, 11.063849], [3.79077, 6.997161, 11.061983], [5.8195, 5.424981, 11.063849], [2.753127, 1.40576, 11.063849], [4.059369, 5.206792, 9.261254], [6.070472, 3.683967, 9.267928], [3.023374, -0.36778, 9.271985], [7.59304, 5.695229, 9.271985], [4.547905, 1.672706, 9.271985], [5.828938, 5.439306, 7.476033], [7.806775, 3.938043, 7.473008], [4.805882, -0.109802, 7.535277], [6.844313, -1.615927, 7.476033], [3.795369, 7.006024, 7.473008], [7.618658, 5.758797, 5.723566], [4.522287, 1.609137, 5.723566], [4.047449, 5.249593, 5.765676], [6.070472, 3.683967, 5.516428], [3.086943, -0.393398, 5.723566]]}}, {"cell": "Σ5(100) twist boundary with one Cd", "site": "in place of one Cu, 0.2 Å from site 4, 12 neighbours at 2.68–2.70 Å and the next at 3.48", "energy_from_the_grain_eV": -0.62, "k_mesh": [4, 4, 2], "energy_eV": -664753.561536252, "stress_GPa": [[0.4877, 0.0, 0.0], [0.0, 0.4877, -0.0], [0.0, -0.0, -0.5715]], "total_site_moment_bohr_magnetons": 0.0, "start_made_by": "relaxation in the learned potential PET-OMat", "start_angstrom": {"symbols": ["Cu", "Cu", "Cu", "Cu", "Cu", "Cu", "Cu", "Cu", "Cu", "Cu", "Cu", "Cu", "Cu", "Cu", "Cu", "Cu", "Cu", "Cu", "Cu", "Cu", "Cu", "Cu", "Cu", "Cu", "Cu", "Cu", "Cu", "Cu", "Cu", "Cu", "Cu", "Cu", "Cu", "Cu", "Cu", "Cu", "Cu", "Cu", "Cu", "Cu", "Cu", "Cu", "Cu", "Cu", "Cu", "Cu", "Cu", "Cu", "Cu", "Cu", "Cu", "Cu", "Cu", "Cu", "Cu", "Cu", "Cu", "Cu", "Cu", "Cu", "Cu", "Cu", "Cu", "Cu", "Cu", "Cu", "Cu", "Cu", "Cu", "Cu", "Cu", "Cu", "Cu", "Cu", "Cu", "Cu", "Cu", "Cu", "Cu", "Cu", "Cu", "Cu", "Cu", "Cu", "Cu", "Cu", "Cu", "Cu", "Cu", "Cu", "Cu", "Cu", "Cd", "Cu", "Cu", "Cu", "Cu", "Cu", "Cu", "Cu"], "cell": [[7.587539, -2.52918, 0.0], [2.52918, 7.587539, 0.0], [0.0, 0.0, 18.470154]], "positions": [[7.258189, 2.408045, 14.971903], [2.288037, 2.342505, 14.971903], [2.276703, 4.948558, 14.747839], [9.852909, 5.025431, 14.971903], [7.407721, -0.096247, 14.969461], [8.621523, 3.665836, 16.694972], [3.519422, 3.7021, 16.694972], [6.050894, 1.133476, 16.699816], [1.012113, 1.154789, 16.765363], [8.617784, 1.17666, 16.694972], [9.856827, 4.937362, 0.021622], [7.332049, -0.09881, 0.021292], [7.346259, 2.411963, 0.021622], [2.284118, 2.430575, 0.021622], [2.276703, 4.948558, 0.027316], [1.012113, 1.154789, 1.768439], [8.61364, 1.170317, 1.824194], [8.615181, 3.669981, 1.824194], [3.525764, 3.697956, 1.824194], [6.07079, 1.156249, 1.80216], [2.260275, 2.375836, 3.536199], [2.276703, 4.948558, 3.77227], [4.776811, 2.479982, 3.6141], [7.395666, -0.080729, 3.6141], [7.29152, 2.435807, 3.536199], [8.14483, 2.112489, 12.825361], [2.583592, 3.229146, 12.825361], [9.557353, 4.13879, 12.825361], [6.523104, 0.196229, 12.819273], [1.012113, 1.154789, 13.043692], [2.276703, 4.948558, 11.03213], [4.322546, 3.433137, 11.099546], [6.320879, 1.941168, 11.092718], [8.348821, 0.373536, 11.099546], [7.8184, 3.9348, 11.099546], [6.601869, 0.161806, 9.293432], [1.012113, 1.154789, 9.311683], [8.093689, 2.185151, 9.292604], [2.51093, 3.178005, 9.292604], [9.630015, 4.189932, 9.292604], [8.24748, 0.413096, 7.428622], [2.640281, 1.464779, 7.510405], [2.276703, 4.948558, 7.548768], [4.282986, 3.331796, 7.428622], [6.380463, 2.0558, 7.510405], [2.462257, 3.249441, 5.731242], [9.678688, 4.118496, 5.731242], [6.050098, 1.143136, 5.28201], [1.012113, 1.154789, 5.515007], [8.165125, 2.233824, 5.731242], [2.204044, -0.123356, 14.969461], [7.348617, 4.875899, 14.969461], [4.805883, -0.109801, 14.748393], [4.792328, 2.492037, 14.969461], [4.882756, 4.959892, 14.971903], [3.562606, 1.13521, 16.699816], [6.04916, -1.354812, 16.699816], [3.523161, 6.191277, 16.694972], [6.070473, 3.683968, 16.765363], [6.090052, 6.234461, 16.699816], [4.794891, 2.416365, 0.021292], [4.794687, 4.955973, 0.021622], [2.279716, -0.120793, 0.021292], [7.346054, 4.951572, 0.021292], [4.805883, -0.109801, 0.036022], [6.070473, 3.683968, 1.768439], [6.070155, 6.211688, 1.80216], [3.539833, 1.155106, 1.80216], [6.071933, -1.374709, 1.80216], [3.527306, 6.197619, 1.824194], [7.364135, 4.887955, 3.6141], [4.805883, -0.109801, 3.535061], [9.880671, 4.9921, 3.536199], [4.849425, 4.93213, 3.536199], [2.2161, -0.138873, 3.6141], [3.088662, -0.415832, 12.819273], [7.641093, 5.760517, 12.819273], [4.499852, 1.60742, 12.819273], [3.996115, 5.255448, 12.825361], [6.070473, 3.683968, 13.043692], [4.805883, -0.109801, 11.015417], [6.856852, -1.624797, 11.092718], [3.792125, 6.994401, 11.099546], [5.820067, 5.426769, 11.092718], [2.754914, 1.405195, 11.092718], [4.047257, 5.182785, 9.292604], [6.070473, 3.683968, 9.311683], [3.009896, -0.381408, 9.293432], [7.60667, 5.681751, 9.293432], [4.534276, 1.686185, 9.293432], [5.760482, 5.312136, 7.510405], [7.85796, 4.036141, 7.428622], [4.805883, -0.109801, 7.292736], [6.971484, -1.684382, 7.510405], [3.893466, 6.954841, 7.428622], [8.588, 6.233522, 5.28201], [3.552946, 1.134414, 5.28201], [3.975821, 5.134112, 5.731242], [6.070473, 3.683968, 5.515007], [3.561667, -1.362738, 5.28201]]}, "relaxed_by_dft_angstrom": {"symbols": ["Cu", "Cu", "Cu", "Cu", "Cu", "Cu", "Cu", "Cu", "Cu", "Cu", "Cu", "Cu", "Cu", "Cu", "Cu", "Cu", "Cu", "Cu", "Cu", "Cu", "Cu", "Cu", "Cu", "Cu", "Cu", "Cu", "Cu", "Cu", "Cu", "Cu", "Cu", "Cu", "Cu", "Cu", "Cu", "Cu", "Cu", "Cu", "Cu", "Cu", "Cu", "Cu", "Cu", "Cu", "Cu", "Cu", "Cu", "Cu", "Cu", "Cu", "Cu", "Cu", "Cu", "Cu", "Cu", "Cu", "Cu", "Cu", "Cu", "Cu", "Cu", "Cu", "Cu", "Cu", "Cu", "Cu", "Cu", "Cu", "Cu", "Cu", "Cu", "Cu", "Cu", "Cu", "Cu", "Cu", "Cu", "Cu", "Cu", "Cu", "Cu", "Cu", "Cu", "Cu", "Cu", "Cu", "Cu", "Cu", "Cu", "Cu", "Cu", "Cu", "Cd", "Cu", "Cu", "Cu", "Cu", "Cu", "Cu", "Cu"], "cell": [[7.587539, -2.52918, 0.0], [2.52918, 7.587539, 0.0], [0.0, 0.0, 18.470154]], "positions": [[7.258189, 2.408045, 14.971903], [2.288037, 2.342505, 14.971903], [2.276703, 4.948558, 14.747839], [9.852909, 5.025431, 14.971903], [7.407721, -0.096247, 14.969461], [8.621524, 3.665836, 16.694972], [3.519422, 3.7021, 16.694972], [6.050894, 1.133476, 16.699816], [1.012113, 1.154789, 16.765363], [8.617784, 1.17666, 16.694972], [9.856827, 4.937362, 0.021622], [7.332049, -0.09881, 0.021292], [7.346259, 2.411963, 0.021622], [2.284118, 2.430575, 0.021622], [2.276703, 4.948558, 0.027316], [1.012113, 1.154789, 1.768439], [8.61364, 1.170317, 1.824194], [8.615181, 3.669981, 1.824194], [3.525764, 3.697956, 1.824194], [6.07079, 1.156249, 1.80216], [2.260275, 2.375836, 3.536199], [2.276703, 4.948558, 3.77227], [4.776811, 2.479982, 3.6141], [7.395666, -0.080729, 3.6141], [7.29152, 2.435807, 3.536199], [8.14483, 2.112489, 12.825361], [2.583592, 3.229146, 12.825361], [9.557353, 4.13879, 12.825361], [6.523104, 0.196229, 12.819273], [1.012113, 1.154789, 13.043692], [2.276703, 4.948558, 11.03213], [4.322546, 3.433137, 11.099546], [6.320879, 1.941168, 11.092718], [8.348821, 0.373536, 11.099546], [7.8184, 3.9348, 11.099546], [6.601869, 0.161806, 9.293432], [1.012113, 1.154789, 9.311683], [8.093689, 2.185151, 9.292604], [2.51093, 3.178005, 9.292604], [9.630015, 4.189932, 9.292604], [8.24748, 0.413096, 7.428622], [2.640281, 1.464779, 7.510405], [2.276703, 4.948558, 7.548768], [4.282986, 3.331796, 7.428622], [6.380463, 2.0558, 7.510405], [2.462257, 3.249441, 5.731242], [9.678688, 4.118496, 5.731242], [6.050098, 1.143136, 5.28201], [1.012113, 1.154789, 5.515007], [8.165125, 2.233824, 5.731242], [2.204044, -0.123356, 14.969461], [7.348617, 4.875899, 14.969461], [4.805883, -0.109801, 14.748393], [4.792328, 2.492037, 14.969461], [4.882756, 4.959892, 14.971903], [3.562606, 1.13521, 16.699816], [6.04916, -1.354812, 16.699816], [3.523161, 6.191277, 16.694972], [6.070473, 3.683968, 16.765363], [6.090052, 6.234461, 16.699816], [4.794891, 2.416365, 0.021292], [4.794687, 4.955973, 0.021622], [2.279716, -0.120793, 0.021292], [7.346054, 4.951572, 0.021292], [4.805883, -0.109801, 0.036022], [6.070473, 3.683968, 1.768439], [6.070155, 6.211688, 1.80216], [3.539833, 1.155106, 1.80216], [6.071933, -1.374709, 1.80216], [3.527306, 6.197619, 1.824194], [7.364135, 4.887955, 3.6141], [4.805883, -0.109801, 3.535061], [9.880671, 4.9921, 3.536199], [4.849425, 4.93213, 3.536199], [2.2161, -0.138873, 3.6141], [3.088662, -0.415832, 12.819273], [7.641093, 5.760517, 12.819273], [4.499852, 1.60742, 12.819273], [3.996115, 5.255448, 12.825361], [6.070473, 3.683968, 13.043692], [4.805883, -0.109801, 11.015417], [6.856852, -1.624797, 11.092718], [3.792125, 6.994401, 11.099546], [5.820067, 5.426769, 11.092718], [2.754914, 1.405195, 11.092718], [4.047257, 5.182785, 9.292604], [6.070473, 3.683968, 9.311683], [3.009896, -0.381408, 9.293432], [7.60667, 5.681751, 9.293432], [4.534276, 1.686185, 9.293432], [5.760482, 5.312136, 7.510405], [7.85796, 4.036141, 7.428622], [4.805883, -0.109801, 7.292736], [6.971484, -1.684382, 7.510405], [3.893466, 6.954841, 7.428622], [8.588, 6.233522, 5.28201], [3.552946, 1.134414, 5.28201], [3.975821, 5.134112, 5.731242], [6.070473, 3.683968, 5.515007], [3.561667, -1.362738, 5.28201]]}}, {"cell": "Σ5(100) twist boundary with one Cd", "site": "in place of one Cu, 0.1 Å from site 3, with like sites only 2.49 Å apart, 12 neighbours at 2.56–2.69 Å and the next at 3.46", "energy_from_the_grain_eV": -0.093, "k_mesh": [4, 4, 2], "energy_eV": -664753.0270781083, "stress_GPa": [[0.8001, -0.0118, 0.1931], [-0.0118, 0.865, -0.0051], [0.1931, -0.0051, -0.7581]], "total_site_moment_bohr_magnetons": 0.0, "start_made_by": "relaxation in the learned potential PET-OMat", "start_angstrom": {"symbols": ["Cu", "Cu", "Cu", "Cu", "Cu", "Cu", "Cu", "Cu", "Cu", "Cu", "Cu", "Cu", "Cu", "Cu", "Cu", "Cu", "Cu", "Cu", "Cu", "Cu", "Cu", "Cu", "Cu", "Cu", "Cu", "Cu", "Cu", "Cu", "Cu", "Cu", "Cu", "Cu", "Cu", "Cu", "Cu", "Cu", "Cu", "Cu", "Cu", "Cu", "Cu", "Cu", "Cu", "Cu", "Cu", "Cu", "Cu", "Cu", "Cu", "Cu", "Cu", "Cu", "Cu", "Cu", "Cu", "Cd", "Cu", "Cu", "Cu", "Cu", "Cu", "Cu", "Cu", "Cu", "Cu", "Cu", "Cu", "Cu", "Cu", "Cu", "Cu", "Cu", "Cu", "Cu", "Cu", "Cu", "Cu", "Cu", "Cu", "Cu", "Cu", "Cu", "Cu", "Cu", "Cu", "Cu", "Cu", "Cu", "Cu", "Cu", "Cu", "Cu", "Cu", "Cu", "Cu", "Cu", "Cu", "Cu", "Cu", "Cu"], "cell": [[7.587539, -2.52918, 0.0], [2.52918, 7.587539, 0.0], [0.0, 0.0, 18.470154]], "positions": [[7.235889, 2.404436, 14.913784], [2.14674, 2.428111, 14.877795], [2.256362, 4.999874, 14.712028], [9.676092, 5.06489, 14.903906], [7.328061, -0.089906, 14.948328], [8.537819, 3.676664, 16.679772], [3.462154, 3.763701, 16.681918], [6.079298, 1.141518, 16.697674], [0.859382, 1.160532, 16.74377], [8.577263, 1.187607, 16.689274], [9.758147, 4.945992, 0.039095], [7.261088, -0.099133, 0.049977], [7.29409, 2.406199, 0.044274], [2.196497, 2.453003, 0.06111], [2.209042, 4.968451, 0.035061], [0.939813, 1.145442, 1.778518], [8.551317, 1.186803, 1.852866], [8.551182, 3.663089, 1.860944], [3.452391, 3.701501, 1.838981], [5.991556, 1.132904, 1.852281], [2.21303, 2.350247, 3.559677], [2.2472, 4.954675, 3.797034], [4.71301, 2.493695, 3.579917], [7.348892, -0.112192, 3.555911], [7.196882, 2.390422, 3.604618], [8.219018, 2.111513, 12.783782], [2.691798, 3.238118, 12.766524], [9.673134, 4.129912, 12.751023], [6.594685, 0.196571, 12.747861], [1.03537, 1.186565, 12.958518], [2.353487, 4.944655, 10.965428], [4.407073, 3.437357, 11.025136], [6.401804, 1.941793, 11.029587], [8.426849, 0.377584, 11.039121], [7.895271, 3.929887, 11.048555], [6.662846, 0.148428, 9.241439], [1.086315, 1.158841, 9.242026], [8.155614, 2.162627, 9.240513], [2.607831, 3.161494, 9.242615], [9.678508, 4.200034, 9.239407], [8.4252, 0.370659, 7.440918], [2.824837, 1.406146, 7.438994], [2.346399, 4.937734, 7.518142], [4.394108, 3.43276, 7.452748], [6.392144, 1.942977, 7.454832], [2.669342, 3.223436, 5.693014], [9.644478, 4.13039, 5.744014], [6.589106, 0.203664, 5.732554], [1.044386, 1.16266, 5.50282], [8.206462, 2.117288, 5.717277], [2.000559, -0.179089, 14.818555], [7.221082, 4.874439, 14.947126], [4.828435, -0.153373, 14.644193], [4.76225, 2.564134, 14.851168], [4.794124, 4.964759, 14.953066], [3.493031, 1.10597, 16.607279], [5.933025, -1.349349, 16.697399], [3.431251, 6.234396, 16.686389], [5.998727, 3.641244, 16.758194], [5.977671, 6.132466, 16.716091], [4.753047, 2.420163, 0.075029], [4.719782, 4.945363, 0.050579], [2.171777, -0.148257, 0.069499], [7.267862, 4.932003, 0.044577], [4.754843, -0.144215, 0.074467], [6.015057, 3.671855, 1.787289], [6.014524, 6.226781, 1.846765], [3.489935, 1.129063, 1.843009], [5.982156, -1.36946, 1.848442], [3.443078, 6.193274, 1.857365], [7.266692, 4.880135, 3.5705], [4.776977, -0.103998, 3.789065], [9.772334, 5.02847, 3.593166], [4.813359, 4.943015, 3.556033], [2.140877, -0.136528, 3.592768], [3.15875, -0.407683, 12.771542], [7.742268, 5.727549, 12.799576], [4.590341, 1.597975, 12.735889], [4.085003, 5.260353, 12.754092], [6.122598, 3.687326, 12.973404], [4.878597, -0.126009, 10.969038], [6.924664, -1.627923, 11.02737], [3.873117, 7.001298, 11.027994], [5.907577, 5.428983, 11.04322], [2.827408, 1.407658, 11.040817], [4.138529, 5.207987, 9.240715], [6.148679, 3.686661, 9.241325], [3.097732, -0.366771, 9.24193], [7.665492, 5.687886, 9.239908], [4.619862, 1.669403, 9.244046], [5.895692, 5.42959, 7.439052], [7.882015, 3.935032, 7.438785], [4.873038, -0.118455, 7.516038], [6.924197, -1.622761, 7.451788], [3.866279, 7.002841, 7.454785], [7.729891, 5.755503, 5.696687], [4.583991, 1.60112, 5.736445], [4.05879, 5.259267, 5.734891], [6.09875, 3.69149, 5.505583], [3.146902, -0.413648, 5.709593]]}, "relaxed_by_dft_angstrom": {"symbols": ["Cu", "Cu", "Cu", "Cu", "Cu", "Cu", "Cu", "Cu", "Cu", "Cu", "Cu", "Cu", "Cu", "Cu", "Cu", "Cu", "Cu", "Cu", "Cu", "Cu", "Cu", "Cu", "Cu", "Cu", "Cu", "Cu", "Cu", "Cu", "Cu", "Cu", "Cu", "Cu", "Cu", "Cu", "Cu", "Cu", "Cu", "Cu", "Cu", "Cu", "Cu", "Cu", "Cu", "Cu", "Cu", "Cu", "Cu", "Cu", "Cu", "Cu", "Cu", "Cu", "Cu", "Cu", "Cu", "Cd", "Cu", "Cu", "Cu", "Cu", "Cu", "Cu", "Cu", "Cu", "Cu", "Cu", "Cu", "Cu", "Cu", "Cu", "Cu", "Cu", "Cu", "Cu", "Cu", "Cu", "Cu", "Cu", "Cu", "Cu", "Cu", "Cu", "Cu", "Cu", "Cu", "Cu", "Cu", "Cu", "Cu", "Cu", "Cu", "Cu", "Cu", "Cu", "Cu", "Cu", "Cu", "Cu", "Cu", "Cu"], "cell": [[7.587539, -2.52918, 0.0], [2.52918, 7.587539, 0.0], [0.0, 0.0, 18.470154]], "positions": [[7.235889, 2.404436, 14.913784], [2.14674, 2.428111, 14.877795], [2.256362, 4.999874, 14.712028], [9.676092, 5.06489, 14.903906], [7.328061, -0.089906, 14.948328], [8.537819, 3.676664, 16.679772], [3.462154, 3.763701, 16.681918], [6.079298, 1.141518, 16.697674], [0.859382, 1.160532, 16.74377], [8.577263, 1.187607, 16.689274], [9.758147, 4.945992, 0.039095], [7.261088, -0.099133, 0.049977], [7.29409, 2.406199, 0.044274], [2.196497, 2.453003, 0.06111], [2.209042, 4.968451, 0.035061], [0.939813, 1.145442, 1.778518], [8.551317, 1.186803, 1.852866], [8.551182, 3.663089, 1.860944], [3.452391, 3.701501, 1.838981], [5.991556, 1.132904, 1.852281], [2.21303, 2.350247, 3.559677], [2.2472, 4.954675, 3.797034], [4.71301, 2.493695, 3.579917], [7.348892, -0.112192, 3.555911], [7.196882, 2.390422, 3.604618], [8.219018, 2.111513, 12.783782], [2.691798, 3.238118, 12.766524], [9.673134, 4.129912, 12.751023], [6.594685, 0.196571, 12.747861], [1.03537, 1.186565, 12.958518], [2.353487, 4.944655, 10.965428], [4.407073, 3.437357, 11.025136], [6.401804, 1.941793, 11.029587], [8.426849, 0.377584, 11.039121], [7.895271, 3.929887, 11.048555], [6.662846, 0.148428, 9.241439], [1.086315, 1.158841, 9.242026], [8.155614, 2.162627, 9.240513], [2.607831, 3.161494, 9.242615], [9.678508, 4.200034, 9.239407], [8.4252, 0.370659, 7.440918], [2.824837, 1.406146, 7.438994], [2.346399, 4.937734, 7.518142], [4.394108, 3.43276, 7.452748], [6.392144, 1.942977, 7.454832], [2.669342, 3.223436, 5.693014], [9.644478, 4.13039, 5.744014], [6.589106, 0.203664, 5.732554], [1.044386, 1.16266, 5.50282], [8.206462, 2.117288, 5.717277], [2.000559, -0.179089, 14.818555], [7.221082, 4.874439, 14.947126], [4.828435, -0.153373, 14.644193], [4.76225, 2.564134, 14.851168], [4.794124, 4.964759, 14.953066], [3.493031, 1.10597, 16.607279], [5.933025, -1.349349, 16.697399], [3.431251, 6.234396, 16.686389], [5.998727, 3.641244, 16.758194], [5.977671, 6.132466, 16.716091], [4.753047, 2.420163, 0.075029], [4.719782, 4.945363, 0.050579], [2.171777, -0.148257, 0.069499], [7.267862, 4.932003, 0.044577], [4.754843, -0.144215, 0.074467], [6.015057, 3.671855, 1.787289], [6.014524, 6.226781, 1.846765], [3.489935, 1.129063, 1.843009], [5.982156, -1.36946, 1.848442], [3.443078, 6.193274, 1.857365], [7.266692, 4.880135, 3.5705], [4.776977, -0.103998, 3.789065], [9.772334, 5.02847, 3.593166], [4.813359, 4.943015, 3.556033], [2.140877, -0.136528, 3.592768], [3.15875, -0.407683, 12.771542], [7.742268, 5.727549, 12.799576], [4.590341, 1.597975, 12.735889], [4.085003, 5.260353, 12.754092], [6.122598, 3.687326, 12.973404], [4.878597, -0.126009, 10.969038], [6.924664, -1.627923, 11.02737], [3.873117, 7.001298, 11.027994], [5.907577, 5.428983, 11.04322], [2.827408, 1.407658, 11.040817], [4.138529, 5.207987, 9.240715], [6.148679, 3.686661, 9.241325], [3.097732, -0.366771, 9.24193], [7.665492, 5.687886, 9.239908], [4.619862, 1.669403, 9.244046], [5.895692, 5.42959, 7.439052], [7.882015, 3.935032, 7.438785], [4.873038, -0.118455, 7.516038], [6.924197, -1.622761, 7.451788], [3.866279, 7.002841, 7.454785], [7.729891, 5.755503, 5.696687], [4.583991, 1.60112, 5.736445], [4.05879, 5.259267, 5.734891], [6.09875, 3.69149, 5.505583], [3.146902, -0.413648, 5.709593]]}}], "run_times": ["r²SCAN equation of state in the DFT code (1 atoms): 16 s on 16 vCPUs (Intel Xeon).", "vibrations with the learned potential PET-OMat (108 atoms): 66 s on 16 vCPUs (Intel Xeon).", "search for sites, and vibrations, with the learned potential PET-OMat, 4 runs (88 to 108 atoms): 73 to 189 s each on 16 vCPUs (Intel Xeon).", "r²SCAN relaxation, 14 runs (88 to 108 atoms): 35 to 515 s each on 16 vCPUs (AMD EPYC, Intel Xeon).", "search for the boundary's structure with the learned potential PET-OMat, 3 runs (88 to 100 atoms): 44 to 54 s each on 16 vCPUs (Intel Xeon)."]}